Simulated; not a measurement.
{"material": "B in Cu at 500 K", "family": "solutes at the grain boundaries of a chip's metals", "design": {"metal": "Cu", "solute": "B", "kelvin": 500}, "subject": "A solute's segregation to high-angle grain boundaries of a metal", "method": "The DFT code: r²SCAN with PAW at 420 eV and Gaussian smearing of 0.2 eV, extrapolated to none, with spin where the host is Ni, and a starting spin on solutes that may keep one. One solute lies in a cube of 108 atoms, or at one of three high-angle boundaries in a periodic bicrystal of 88 to 100. The learned potential PET-OMat (or PET-MAD, for O and F in Ni) picks up to four sites at each, and DFT relaxes them. The boundaries' widths, the harmonic vibrations and the thermal expansion come from such a potential. White and Coghlan's isotherm combines the sites. Each energy is corrected, from DFT's stress, for the strain that the cell would release if the grain could swell or the boundary widen. The boundary's stiffness is the potential's.", "check_against_measurements": {"summary": "Fourteen pairs, eleven in Cu or Ni and one each in Al, Pt and Nb, were compared with tracer diffusion, Auger spectra, microanalysis and boundary energies (among them Divinski and co-workers' on Ag, Bi, Ge and Ni in Cu), whose methods can differ by 0.3 eV, and by 0.9 for Fe in Cu. The change between two solutes, which was tested only in Cu and Ni, was 0.28 eV off, against 0.46 for predicting no change (in Cu alone, 0.27 against 0.34), with 17 of 18 large changes in the right direction, and our values were on average 0.2 eV too strong, and up to 0.5, or 0.7 for Co in Nb, a metal that isn't offered because one of our boundaries in it is unsound. The measured values were about 0.6 of ours, so the error grows with the strength, and none stronger than −1.1 eV was checked outside Fe. In Fe, which isn't offered, ten pairs did worse than predicting no change (0.55 against 0.35). Six more pairs, whose measurements are probably only bounds, came out 0.2 to 0.7 eV stronger than those, and nothing checks a solute in Ag, the deepest site or the added volume. The clean boundaries' energies, which the reports print, failed a check against hot metals (0.92 J/m² in Cu, against 0.63).", "properties": {"free energy of segregation to the boundaries": {"bar": "missed, with an error in a change of 0.28 eV on the fourteen pairs that we picked after seeing the measurements and before calculating, which is just at the bar and beats the 0.46 of predicting no change, and of 0.47 eV, with 12 of 18 large changes in the right direction, under the rules as first written, where predicting no change gives 0.39", "least_change_taken_as_resolved": "0.55 eV"}}, "failed": {"a clean boundary's energy": "an error in a change of 0.60 in the logarithm, against a bar of 0.30 and 0.50 for predicting no change"}}, "limits": "Three ordered boundaries stand for a polycrystal's. The sites fill independently, so solutes neither attract nor repel one another, beyond their own images 7 to 10 Å away. Whether the solute would dissolve or precipitate isn't tested. A site is set aside if the boundary rebuilds around it and stays so without the solute. In the small cell one grain can slide about 1 Å towards a solute. Such sites are kept, and their number is rough. A solute with no preference comes out near −0.05 eV, since the sites that are counted can make several monolayers. A solute with spin starts from one state in each cell, and no lower one is sought. In test cells of non-magnetic metals, of which only Cu's had a grain boundary, other starts lowered none by more than 0.13 eV, except Co in Au (0.7 eV).", "values": [{"property": "volume that one dissolved atom adds", "value": 10.308, "unit": "Å³"}, {"property": "free energy of segregation to the boundaries", "value": -1.482, "unit": "eV"}, {"property": "segregation energy at the deepest site that was calculated", "value": -1.694, "unit": "eV"}], "free_energy_of_segregation_eV_by_kelvin": {"400": -1.519, "500": -1.482, "600": -1.447, "700": -1.414, "800": -1.382, "900": -1.353}, "report": "Cu is fcc here, with a = 3.577 Å and a bulk modulus of 163 GPa.\nIn the grain, B (interstitial, 6 neighbours at 1.94 Å and the next at 3.12) changes the volume by +10.31 Å³, or +90% of one Cu atom's. The learned potential PET-OMat relaxed that cell, and r²SCAN relaxed it further.\nAnother site there (in place of one Cu, 12 neighbours at 2.29–2.71 Å and the next at 3.32) is 0.16 eV higher.\nThe energy to move one B from the grain to each site, without vibrations, so that a negative one attracts it. The learned potential PET-OMat picked and first relaxed these sites, and r²SCAN in the DFT code relaxed them further wherever its forces asked for that. A site's number names a place in that clean boundary, and is the same for every solute in this metal. Its count can take in other sites that are nearly alike.\n  Σ5(210) tilt, clean 1.04 J/m² at 0 K:\n    -1.69 eV, counted as 7.0 sites/nm² (interstitial, 9 neighbours at 2.08–2.46 Å and the next at 2.98)\n    -1.55 eV, counted as 14.0 sites/nm² (in place of one Cu, 0.5 Å from site 1, with like sites only 2.27 Å apart, 9 neighbours at 2.15–2.30 Å and the next at 3.18)\n    -1.19 eV, counted as 7.0 sites/nm² (interstitial, with the grains slid, 9 neighbours at 2.06–2.31 Å and the next at 2.84)\n  Σ9(221) tilt, clean 0.86 J/m² at 0 K:\n    -1.42 eV, counted as 10.4 sites/nm² (interstitial, with like sites only 2.52 Å apart, 8 neighbours at 2.03–2.20 Å and the next at 3.11)\n    -1.11 eV, counted as 5.2 sites/nm² (interstitial, with like sites only 2.37 Å apart, 8 neighbours at 2.02–2.22 Å and the next at 3.02)\n    -0.90 eV, counted as 5.2 sites/nm² (in place of one Cu, 0.3 Å from site 1, with like sites only 2.53 Å apart, 10 neighbours at 2.04–2.56 Å and the next at 3.43)\n    Sites set aside, since the metal stayed rebuilt in the potential once the solute was gone: 4.\n  Σ5(100) twist, clean 0.87 J/m² at 0 K:\n    -1.68 eV, counted as 12.5 sites/nm² (interstitial, with like sites only 2.43 Å apart, 8 neighbours at 2.06–2.20 Å and the next at 2.80)\n    -1.29 eV, counted as 25.0 sites/nm² (interstitial, with like sites only 2.32 Å apart, 8 neighbours at 2.01–2.35 Å and the next at 2.82)\n    -1.09 eV, counted as 25.0 sites/nm² (in place of one Cu, with the grains slid, 9 neighbours at 2.14–2.27 Å and the next at 3.10)\nTo the three boundaries together, at 500 K and a quarter of a monolayer, the free energy of segregation is -1.48 eV. It would be -1.61 without the vibrations and thermal expansion, which are the learned potential's, on the structures that it relaxed.\nThe isotherm gives every solute a lone atom's energy, even on neighbouring sites. If only every second one could fill where like sites are marked as close, and no site but those listed, the free energy would be -1.45 eV.", "cells": [{"cell": "clean grain", "dft_version": "0.2.0", "k_mesh": [6, 6, 6], "energy_eV": -716173.368090774, "stress_GPa": [[-0.0239, 0.0, -0.0], [0.0, -0.0239, -0.0], [-0.0, -0.0, -0.0239]], "total_site_moment_bohr_magnetons": 0.0, "start_made_by": "the ideal lattice", "start_angstrom": {"symbols": ["Cu", "Cu", "Cu", "Cu", "Cu", "Cu", "Cu", "Cu", "Cu", "Cu", "Cu", "Cu", "Cu", "Cu", "Cu", "Cu", "Cu", "Cu", "Cu", "Cu", "Cu", "Cu", "Cu", "Cu", "Cu", "Cu", "Cu", "Cu", "Cu", "Cu", "Cu", "Cu", "Cu", "Cu", "Cu", "Cu", "Cu", "Cu", "Cu", "Cu", "Cu", "Cu", "Cu", "Cu", "Cu", "Cu", "Cu", "Cu", "Cu", "Cu", "Cu", "Cu", "Cu", "Cu", "Cu", "Cu", "Cu", "Cu", "Cu", "Cu", "Cu", "Cu", "Cu", "Cu", "Cu", "Cu", "Cu", "Cu", "Cu", "Cu", "Cu", "Cu", "Cu", "Cu", "Cu", "Cu", "Cu", "Cu", "Cu", "Cu", "Cu", "Cu", "Cu", "Cu", "Cu", "Cu", "Cu", "Cu", "Cu", "Cu", "Cu", "Cu", "Cu", "Cu", "Cu", "Cu", "Cu", "Cu", "Cu", "Cu", "Cu", "Cu", "Cu", "Cu", "Cu", "Cu", "Cu", "Cu"], "cell": [[10.7304, 0.0, 0.0], [0.0, 10.7304, 0.0], [0.0, 0.0, 10.7304]], "positions": [[0.0, 0.0, 0.0], [0.0, 1.7884, 1.7884], [1.7884, 0.0, 1.7884], [1.7884, 1.7884, 0.0], [0.0, 0.0, 3.5768], [0.0, 1.7884, 5.3652], [1.7884, 0.0, 5.3652], [1.7884, 1.7884, 3.5768], [0.0, 0.0, 7.1536], [0.0, 1.7884, 8.942], [1.7884, 0.0, 8.942], [1.7884, 1.7884, 7.1536], [0.0, 3.5768, 0.0], [0.0, 5.3652, 1.7884], [1.7884, 3.5768, 1.7884], [1.7884, 5.3652, 0.0], [0.0, 3.5768, 3.5768], [0.0, 5.3652, 5.3652], [1.7884, 3.5768, 5.3652], [1.7884, 5.3652, 3.5768], [0.0, 3.5768, 7.1536], [0.0, 5.3652, 8.942], [1.7884, 3.5768, 8.942], [1.7884, 5.3652, 7.1536], [0.0, 7.1536, 0.0], [0.0, 8.942, 1.7884], [1.7884, 7.1536, 1.7884], [1.7884, 8.942, 0.0], [0.0, 7.1536, 3.5768], [0.0, 8.942, 5.3652], [1.7884, 7.1536, 5.3652], [1.7884, 8.942, 3.5768], [0.0, 7.1536, 7.1536], [0.0, 8.942, 8.942], [1.7884, 7.1536, 8.942], [1.7884, 8.942, 7.1536], [3.5768, 0.0, 0.0], [3.5768, 1.7884, 1.7884], [5.3652, 0.0, 1.7884], [5.3652, 1.7884, 0.0], [3.5768, 0.0, 3.5768], [3.5768, 1.7884, 5.3652], [5.3652, 0.0, 5.3652], [5.3652, 1.7884, 3.5768], [3.5768, 0.0, 7.1536], [3.5768, 1.7884, 8.942], [5.3652, 0.0, 8.942], [5.3652, 1.7884, 7.1536], [3.5768, 3.5768, 0.0], [3.5768, 5.3652, 1.7884], [5.3652, 3.5768, 1.7884], [5.3652, 5.3652, 0.0], [3.5768, 3.5768, 3.5768], [3.5768, 5.3652, 5.3652], [5.3652, 3.5768, 5.3652], [5.3652, 5.3652, 3.5768], [3.5768, 3.5768, 7.1536], [3.5768, 5.3652, 8.942], [5.3652, 3.5768, 8.942], [5.3652, 5.3652, 7.1536], [3.5768, 7.1536, 0.0], [3.5768, 8.942, 1.7884], [5.3652, 7.1536, 1.7884], [5.3652, 8.942, 0.0], [3.5768, 7.1536, 3.5768], [3.5768, 8.942, 5.3652], [5.3652, 7.1536, 5.3652], [5.3652, 8.942, 3.5768], [3.5768, 7.1536, 7.1536], [3.5768, 8.942, 8.942], [5.3652, 7.1536, 8.942], [5.3652, 8.942, 7.1536], [7.1536, 0.0, 0.0], [7.1536, 1.7884, 1.7884], [8.942, 0.0, 1.7884], [8.942, 1.7884, 0.0], [7.1536, 0.0, 3.5768], [7.1536, 1.7884, 5.3652], [8.942, 0.0, 5.3652], [8.942, 1.7884, 3.5768], [7.1536, 0.0, 7.1536], [7.1536, 1.7884, 8.942], [8.942, 0.0, 8.942], [8.942, 1.7884, 7.1536], [7.1536, 3.5768, 0.0], [7.1536, 5.3652, 1.7884], [8.942, 3.5768, 1.7884], [8.942, 5.3652, 0.0], [7.1536, 3.5768, 3.5768], [7.1536, 5.3652, 5.3652], [8.942, 3.5768, 5.3652], [8.942, 5.3652, 3.5768], [7.1536, 3.5768, 7.1536], [7.1536, 5.3652, 8.942], [8.942, 3.5768, 8.942], [8.942, 5.3652, 7.1536], [7.1536, 7.1536, 0.0], [7.1536, 8.942, 1.7884], [8.942, 7.1536, 1.7884], [8.942, 8.942, 0.0], [7.1536, 7.1536, 3.5768], [7.1536, 8.942, 5.3652], [8.942, 7.1536, 5.3652], [8.942, 8.942, 3.5768], [7.1536, 7.1536, 7.1536], [7.1536, 8.942, 8.942], [8.942, 7.1536, 8.942], [8.942, 8.942, 7.1536]]}, "relaxed_by_dft_angstrom": {"symbols": ["Cu", "Cu", "Cu", "Cu", "Cu", "Cu", "Cu", "Cu", "Cu", "Cu", "Cu", "Cu", "Cu", "Cu", "Cu", "Cu", "Cu", "Cu", "Cu", "Cu", "Cu", "Cu", "Cu", "Cu", "Cu", "Cu", "Cu", "Cu", "Cu", "Cu", "Cu", "Cu", "Cu", "Cu", "Cu", "Cu", "Cu", "Cu", "Cu", "Cu", "Cu", "Cu", "Cu", "Cu", "Cu", "Cu", "Cu", "Cu", "Cu", "Cu", "Cu", "Cu", "Cu", "Cu", "Cu", "Cu", "Cu", "Cu", "Cu", "Cu", "Cu", "Cu", "Cu", "Cu", "Cu", "Cu", "Cu", "Cu", "Cu", "Cu", "Cu", "Cu", "Cu", "Cu", "Cu", "Cu", "Cu", "Cu", "Cu", "Cu", "Cu", "Cu", "Cu", "Cu", "Cu", "Cu", "Cu", "Cu", "Cu", "Cu", "Cu", "Cu", "Cu", "Cu", "Cu", "Cu", "Cu", "Cu", "Cu", "Cu", "Cu", "Cu", "Cu", "Cu", "Cu", "Cu", "Cu", "Cu"], "cell": [[10.7304, 0.0, 0.0], [0.0, 10.7304, 0.0], [0.0, 0.0, 10.7304]], "positions": [[-0.0, -0.0, -0.0], [-0.0, 1.7884, 1.7884], [1.7884, -0.0, 1.7884], [1.7884, 1.7884, -0.0], [-0.0, -0.0, 3.5768], [-0.0, 1.7884, 5.3652], [1.7884, -0.0, 5.3652], [1.7884, 1.7884, 3.5768], [-0.0, -0.0, 7.1536], [-0.0, 1.7884, 8.942], [1.7884, -0.0, 8.942], [1.7884, 1.7884, 7.1536], [-0.0, 3.5768, -0.0], [-0.0, 5.3652, 1.7884], [1.7884, 3.5768, 1.7884], [1.7884, 5.3652, -0.0], [-0.0, 3.5768, 3.5768], [-0.0, 5.3652, 5.3652], [1.7884, 3.5768, 5.3652], [1.7884, 5.3652, 3.5768], [-0.0, 3.5768, 7.1536], [-0.0, 5.3652, 8.942], [1.7884, 3.5768, 8.942], [1.7884, 5.3652, 7.1536], [-0.0, 7.1536, -0.0], [-0.0, 8.942, 1.7884], [1.7884, 7.1536, 1.7884], [1.7884, 8.942, -0.0], [-0.0, 7.1536, 3.5768], [-0.0, 8.942, 5.3652], [1.7884, 7.1536, 5.3652], [1.7884, 8.942, 3.5768], [-0.0, 7.1536, 7.1536], [-0.0, 8.942, 8.942], [1.7884, 7.1536, 8.942], [1.7884, 8.942, 7.1536], [3.5768, -0.0, -0.0], [3.5768, 1.7884, 1.7884], [5.3652, -0.0, 1.7884], [5.3652, 1.7884, -0.0], [3.5768, -0.0, 3.5768], [3.5768, 1.7884, 5.3652], [5.3652, -0.0, 5.3652], [5.3652, 1.7884, 3.5768], [3.5768, -0.0, 7.1536], [3.5768, 1.7884, 8.942], [5.3652, -0.0, 8.942], [5.3652, 1.7884, 7.1536], [3.5768, 3.5768, -0.0], [3.5768, 5.3652, 1.7884], [5.3652, 3.5768, 1.7884], [5.3652, 5.3652, -0.0], [3.5768, 3.5768, 3.5768], [3.5768, 5.3652, 5.3652], [5.3652, 3.5768, 5.3652], [5.3652, 5.3652, 3.5768], [3.5768, 3.5768, 7.1536], [3.5768, 5.3652, 8.942], [5.3652, 3.5768, 8.942], [5.3652, 5.3652, 7.1536], [3.5768, 7.1536, -0.0], [3.5768, 8.942, 1.7884], [5.3652, 7.1536, 1.7884], [5.3652, 8.942, -0.0], [3.5768, 7.1536, 3.5768], [3.5768, 8.942, 5.3652], [5.3652, 7.1536, 5.3652], [5.3652, 8.942, 3.5768], [3.5768, 7.1536, 7.1536], [3.5768, 8.942, 8.942], [5.3652, 7.1536, 8.942], [5.3652, 8.942, 7.1536], [7.1536, -0.0, -0.0], [7.1536, 1.7884, 1.7884], [8.942, -0.0, 1.7884], [8.942, 1.7884, -0.0], [7.1536, -0.0, 3.5768], [7.1536, 1.7884, 5.3652], [8.942, -0.0, 5.3652], [8.942, 1.7884, 3.5768], [7.1536, -0.0, 7.1536], [7.1536, 1.7884, 8.942], [8.942, -0.0, 8.942], [8.942, 1.7884, 7.1536], [7.1536, 3.5768, -0.0], [7.1536, 5.3652, 1.7884], [8.942, 3.5768, 1.7884], [8.942, 5.3652, -0.0], [7.1536, 3.5768, 3.5768], [7.1536, 5.3652, 5.3652], [8.942, 3.5768, 5.3652], [8.942, 5.3652, 3.5768], [7.1536, 3.5768, 7.1536], [7.1536, 5.3652, 8.942], [8.942, 3.5768, 8.942], [8.942, 5.3652, 7.1536], [7.1536, 7.1536, -0.0], [7.1536, 8.942, 1.7884], [8.942, 7.1536, 1.7884], [8.942, 8.942, -0.0], [7.1536, 7.1536, 3.5768], [7.1536, 8.942, 5.3652], [8.942, 7.1536, 5.3652], [8.942, 8.942, 3.5768], [7.1536, 7.1536, 7.1536], [7.1536, 8.942, 8.942], [8.942, 7.1536, 8.942], [8.942, 8.942, 7.1536]]}}, {"cell": "grain with one B", "site": "interstitial, 6 neighbours at 1.94 Å and the next at 3.12", "energy_from_the_grain_eV": 0.0, "k_mesh": [6, 6, 6], "energy_eV": -716328.2242965807, "stress_GPa": [[-1.3855, 0.0, -0.0], [0.0, -1.3855, -0.0], [-0.0, -0.0, -1.3855]], "total_site_moment_bohr_magnetons": 0.0, "start_made_by": "relaxation in the learned potential PET-OMat", "start_angstrom": {"symbols": ["Cu", "Cu", "Cu", "Cu", "Cu", "Cu", "Cu", "Cu", "Cu", "Cu", "Cu", "Cu", "Cu", "Cu", "Cu", "Cu", "Cu", "Cu", "Cu", "Cu", "Cu", "Cu", "Cu", "Cu", "Cu", "Cu", "Cu", "Cu", "Cu", "Cu", "Cu", "Cu", "Cu", "Cu", "Cu", "Cu", "Cu", "Cu", "Cu", "Cu", "Cu", "Cu", "Cu", "Cu", "Cu", "Cu", "Cu", "Cu", "Cu", "Cu", "Cu", "Cu", "Cu", "Cu", "Cu", "Cu", "Cu", "Cu", "Cu", "Cu", "Cu", "Cu", "Cu", "Cu", "Cu", "Cu", "Cu", "Cu", "Cu", "Cu", "Cu", "Cu", "Cu", "Cu", "Cu", "Cu", "Cu", "Cu", "Cu", "Cu", "Cu", "Cu", "Cu", "Cu", "Cu", "Cu", "Cu", "Cu", "Cu", "Cu", "Cu", "Cu", "Cu", "Cu", "Cu", "Cu", "Cu", "Cu", "Cu", "Cu", "Cu", "Cu", "Cu", "Cu", "Cu", "Cu", "Cu", "Cu", "B"], "cell": [[10.7304, 0.0, 0.0], [0.0, 10.7304, 0.0], [0.0, 0.0, 10.7304]], "positions": [[-0.016363, -0.014893, -0.012259], [-0.152601, 1.783026, 1.785661], [1.781556, -0.151131, 1.785661], [1.781556, 1.783026, -0.148496], [-0.016363, -0.014893, 3.58358], [-0.029264, 1.783026, 5.39417], [1.781556, -0.027794, 5.39417], [1.781556, 1.783026, 3.719817], [-0.018237, -0.016767, 7.150861], [-0.029264, 1.783026, 8.907551], [1.781556, -0.027794, 8.907551], [1.781556, 1.783026, 7.150861], [-0.016363, 3.580945, -0.012259], [-0.029264, 5.391536, 1.785661], [1.781556, 3.717183, 1.785661], [1.781556, 5.391536, -0.02516], [-0.016363, 3.580945, 3.58358], [-0.012889, 5.364987, 5.367621], [1.781556, 3.593846, 5.39417], [1.781556, 5.391536, 3.596481], [-0.018237, 3.582819, 7.150861], [-0.012889, 5.364987, 8.9341], [1.781556, 3.593846, 8.907551], [1.781556, 5.373081, 7.150861], [-0.018237, 7.148226, -0.014132], [-0.029264, 8.904917, 1.785661], [1.781556, 7.148226, 1.785661], [1.781556, 8.904917, -0.02516], [-0.018237, 7.148226, 3.585454], [-0.012889, 8.931466, 5.367621], [1.781556, 7.148226, 5.375715], [1.781556, 8.904917, 3.596481], [-0.014111, 7.148226, 7.150861], [-0.012889, 8.931466, 8.9341], [1.781556, 7.148226, 8.926006], [1.781556, 8.923371, 7.150861], [3.579475, -0.014893, -0.012259], [3.715713, 1.783026, 1.785661], [5.390065, -0.027794, 1.785661], [5.390065, 1.783026, -0.02516], [3.579475, -0.014893, 3.58358], [3.592376, 1.783026, 5.39417], [5.363516, -0.011419, 5.367621], [5.390065, 1.783026, 3.596481], [3.581349, -0.016767, 7.150861], [3.592376, 1.783026, 8.907551], [5.363516, -0.011419, 8.9341], [5.371611, 1.783026, 7.150861], [3.579475, 3.580945, -0.012259], [3.592376, 5.391536, 1.785661], [5.390065, 3.593846, 1.785661], [5.363516, 5.364987, -0.008784], [3.579475, 3.580945, 3.58358], [3.576001, 5.364987, 5.367621], [5.363516, 3.577471, 5.367621], [5.363516, 5.364987, 3.580105], [3.581349, 3.582819, 7.150861], [3.576001, 5.364987, 8.9341], [5.363516, 3.577471, 8.9341], [5.363209, 5.364679, 7.150861], [3.581349, 7.148226, -0.014132], [3.592376, 8.904917, 1.785661], [5.371611, 7.148226, 1.785661], [5.363516, 8.931466, -0.008784], [3.581349, 7.148226, 3.585454], [3.576001, 8.931466, 5.367621], [5.363209, 7.148226, 5.367314], [5.363516, 8.931466, 3.580105], [3.577223, 7.148226, 7.150861], [3.576001, 8.931466, 8.9341], [5.363209, 7.148226, 8.934408], [5.363209, 8.931773, 7.150861], [7.146756, -0.016767, -0.014132], [7.146756, 1.783026, 1.785661], [8.903446, -0.027794, 1.785661], [8.903446, 1.783026, -0.02516], [7.146756, -0.016767, 3.585454], [7.146756, 1.783026, 5.375715], [8.929995, -0.011419, 5.367621], [8.903446, 1.783026, 3.596481], [7.146756, -0.012641, 7.150861], [7.146756, 1.783026, 8.926006], [8.929995, -0.011419, 8.9341], [8.921901, 1.783026, 7.150861], [7.146756, 3.582819, -0.014132], [7.146756, 5.373081, 1.785661], [8.903446, 3.593846, 1.785661], [8.929995, 5.364987, -0.008784], [7.146756, 3.582819, 3.585454], [7.146756, 5.364679, 5.367314], [8.929995, 3.577471, 5.367621], [8.929995, 5.364987, 3.580105], [7.146756, 3.578693, 7.150861], [7.146756, 5.364679, 8.934408], [8.929995, 3.577471, 8.9341], [8.930303, 5.364679, 7.150861], [7.146756, 7.148226, -0.010007], [7.146756, 8.923371, 1.785661], [8.921901, 7.148226, 1.785661], [8.929995, 8.931466, -0.008784], [7.146756, 7.148226, 3.581328], [7.146756, 8.931773, 5.367314], [8.930303, 7.148226, 5.367314], [8.929995, 8.931466, 3.580105], [7.146756, 7.148226, 7.150861], [7.146756, 8.931773, 8.934408], [8.930303, 7.148226, 8.934408], [8.930303, 8.931773, 7.150861], [1.781556, 1.783026, 1.785661]]}, "relaxed_by_dft_angstrom": {"symbols": ["Cu", "Cu", "Cu", "Cu", "Cu", "Cu", "Cu", "Cu", "Cu", "Cu", "Cu", "Cu", "Cu", "Cu", "Cu", "Cu", "Cu", "Cu", "Cu", "Cu", "Cu", "Cu", "Cu", "Cu", "Cu", "Cu", "Cu", "Cu", "Cu", "Cu", "Cu", "Cu", "Cu", "Cu", "Cu", "Cu", "Cu", "Cu", "Cu", "Cu", "Cu", "Cu", "Cu", "Cu", "Cu", "Cu", "Cu", "Cu", "Cu", "Cu", "Cu", "Cu", "Cu", "Cu", "Cu", "Cu", "Cu", "Cu", "Cu", "Cu", "Cu", "Cu", "Cu", "Cu", "Cu", "Cu", "Cu", "Cu", "Cu", "Cu", "Cu", "Cu", "Cu", "Cu", "Cu", "Cu", "Cu", "Cu", "Cu", "Cu", "Cu", "Cu", "Cu", "Cu", "Cu", "Cu", "Cu", "Cu", "Cu", "Cu", "Cu", "Cu", "Cu", "Cu", "Cu", "Cu", "Cu", "Cu", "Cu", "Cu", "Cu", "Cu", "Cu", "Cu", "Cu", "Cu", "Cu", "Cu", "B"], "cell": [[10.7304, 0.0, 0.0], [0.0, 10.7304, 0.0], [0.0, 0.0, 10.7304]], "positions": [[-0.017892, -0.016422, -0.013787], [-0.158958, 1.783026, 1.785661], [1.781556, -0.157488, 1.785661], [1.781556, 1.783026, -0.154853], [-0.017892, -0.016422, 3.585109], [-0.031224, 1.783026, 5.394952], [1.781556, -0.029754, 5.394952], [1.781556, 1.783026, 3.726174], [-0.019379, -0.017909, 7.150861], [-0.031224, 1.783026, 8.906769], [1.781556, -0.029754, 8.906769], [1.781556, 1.783026, 7.150861], [-0.017892, 3.582474, -0.013787], [-0.031224, 5.392318, 1.785661], [1.781556, 3.72354, 1.785661], [1.781556, 5.392318, -0.027119], [-0.017892, 3.582474, 3.585109], [-0.013832, 5.365633, 5.368268], [1.781556, 3.595806, 5.394952], [1.781556, 5.392318, 3.59844], [-0.019379, 3.583961, 7.150861], [-0.013832, 5.365633, 8.933454], [1.781556, 3.595806, 8.906769], [1.781556, 5.37327, 7.150861], [-0.019379, 7.148226, -0.015274], [-0.031224, 8.904135, 1.785661], [1.781556, 7.148226, 1.785661], [1.781556, 8.904135, -0.027119], [-0.019379, 7.148226, 3.586595], [-0.013832, 8.930819, 5.368268], [1.781556, 7.148226, 5.375905], [1.781556, 8.904135, 3.59844], [-0.014055, 7.148226, 7.150861], [-0.013832, 8.930819, 8.933454], [1.781556, 7.148226, 8.925817], [1.781556, 8.923182, 7.150861], [3.581004, -0.016422, -0.013787], [3.72207, 1.783026, 1.785661], [5.390847, -0.029754, 1.785661], [5.390847, 1.783026, -0.027119], [3.581004, -0.016422, 3.585109], [3.594336, 1.783026, 5.394952], [5.364163, -0.012362, 5.368268], [5.390847, 1.783026, 3.59844], [3.582491, -0.017909, 7.150861], [3.594336, 1.783026, 8.906769], [5.364163, -0.012362, 8.933454], [5.3718, 1.783026, 7.150861], [3.581004, 3.582474, -0.013787], [3.594336, 5.392318, 1.785661], [5.390847, 3.595806, 1.785661], [5.364163, 5.365633, -0.009727], [3.581004, 3.582474, 3.585109], [3.576944, 5.365633, 5.368268], [5.364163, 3.578414, 5.368268], [5.364163, 5.365633, 3.581048], [3.582491, 3.583961, 7.150861], [3.576944, 5.365633, 8.933454], [5.364163, 3.578414, 8.933454], [5.363896, 5.365366, 7.150861], [3.582491, 7.148226, -0.015274], [3.594336, 8.904135, 1.785661], [5.3718, 7.148226, 1.785661], [5.364163, 8.930819, -0.009727], [3.582491, 7.148226, 3.586595], [3.576944, 8.930819, 5.368268], [5.363896, 7.148226, 5.368001], [5.364163, 8.930819, 3.581048], [3.577167, 7.148226, 7.150861], [3.576944, 8.930819, 8.933454], [5.363896, 7.148226, 8.933721], [5.363896, 8.931086, 7.150861], [7.146756, -0.017909, -0.015274], [7.146756, 1.783026, 1.785661], [8.902664, -0.029754, 1.785661], [8.902664, 1.783026, -0.027119], [7.146756, -0.017909, 3.586595], [7.146756, 1.783026, 5.375905], [8.929349, -0.012362, 5.368268], [8.902664, 1.783026, 3.59844], [7.146756, -0.012585, 7.150861], [7.146756, 1.783026, 8.925817], [8.929349, -0.012362, 8.933454], [8.921712, 1.783026, 7.150861], [7.146756, 3.583961, -0.015274], [7.146756, 5.37327, 1.785661], [8.902664, 3.595806, 1.785661], [8.929349, 5.365633, -0.009727], [7.146756, 3.583961, 3.586595], [7.146756, 5.365366, 5.368001], [8.929349, 3.578414, 5.368268], [8.929349, 5.365633, 3.581048], [7.146756, 3.578637, 7.150861], [7.146756, 5.365366, 8.933721], [8.929349, 3.578414, 8.933454], [8.929616, 5.365366, 7.150861], [7.146756, 7.148226, -0.00995], [7.146756, 8.923182, 1.785661], [8.921712, 7.148226, 1.785661], [8.929349, 8.930819, -0.009727], [7.146756, 7.148226, 3.581272], [7.146756, 8.931086, 5.368001], [8.929616, 7.148226, 5.368001], [8.929349, 8.930819, 3.581048], [7.146756, 7.148226, 7.150861], [7.146756, 8.931086, 8.933721], [8.929616, 7.148226, 8.933721], [8.929616, 8.931086, 7.150861], [1.781556, 1.783026, 1.785661]]}}, {"cell": "grain with one B", "site": "in place of one Cu, 12 neighbours at 2.29–2.71 Å and the next at 3.32", "energy_from_the_grain_eV": 0.158, "k_mesh": [6, 6, 6], "energy_eV": -709696.8663723161, "stress_GPa": [[0.6447, -0.0, 0.0], [-0.0, 0.6447, -0.0], [0.0, -0.0, 0.4626]], "total_site_moment_bohr_magnetons": 0.0, "start_made_by": "relaxation in the learned potential PET-OMat", "start_angstrom": {"symbols": ["B", "Cu", "Cu", "Cu", "Cu", "Cu", "Cu", "Cu", "Cu", "Cu", "Cu", "Cu", "Cu", "Cu", "Cu", "Cu", "Cu", "Cu", "Cu", "Cu", "Cu", "Cu", "Cu", "Cu", "Cu", "Cu", "Cu", "Cu", "Cu", "Cu", "Cu", "Cu", "Cu", "Cu", "Cu", "Cu", "Cu", "Cu", "Cu", "Cu", "Cu", "Cu", "Cu", "Cu", "Cu", "Cu", "Cu", "Cu", "Cu", "Cu", "Cu", "Cu", "Cu", "Cu", "Cu", "Cu", "Cu", "Cu", "Cu", "Cu", "Cu", "Cu", "Cu", "Cu", "Cu", "Cu", "Cu", "Cu", "Cu", "Cu", "Cu", "Cu", "Cu", "Cu", "Cu", "Cu", "Cu", "Cu", "Cu", "Cu", "Cu", "Cu", "Cu", "Cu", "Cu", "Cu", "Cu", "Cu", "Cu", "Cu", "Cu", "Cu", "Cu", "Cu", "Cu", "Cu", "Cu", "Cu", "Cu", "Cu", "Cu", "Cu", "Cu", "Cu", "Cu", "Cu", "Cu", "Cu"], "cell": [[10.7304, 0.0, 0.0], [0.0, 10.7304, 0.0], [0.0, 0.0, 10.7304]], "positions": [[0.001156, 0.00251, -0.374489], [0.001156, 1.758931, 1.798782], [1.757577, 0.00251, 1.798782], [1.701518, 1.702872, 0.01358], [0.001156, 0.00251, 3.611402], [0.001156, 1.801287, 5.374368], [1.799933, 0.00251, 5.374368], [1.789394, 1.790748, 3.586211], [0.001156, 0.00251, 7.121814], [0.001156, 1.755393, 8.961122], [1.754039, 0.00251, 8.961122], [1.791645, 1.792999, 7.158756], [0.001156, 3.58455, 0.012421], [0.001156, 5.36771, 1.797871], [1.782117, 3.56269, 1.786254], [1.788504, 5.36771, 0.00951], [0.001156, 3.577232, 3.58025], [0.001156, 5.36771, 5.374679], [1.791915, 3.583843, 5.37299], [1.790126, 5.36771, 3.576022], [0.001156, 3.574383, 7.171775], [0.001156, 5.36771, 8.953153], [1.780923, 3.565311, 8.959988], [1.789302, 5.36771, 7.16952], [0.001156, 7.150871, 0.012421], [0.001156, 8.97649, 1.798782], [1.782117, 7.17273, 1.786254], [1.701518, 9.032548, 0.01358], [0.001156, 7.158188, 3.58025], [0.001156, 8.934134, 5.374368], [1.791915, 7.151578, 5.37299], [1.789394, 8.944673, 3.586211], [0.001156, 7.161038, 7.171775], [0.001156, 8.980027, 8.961122], [1.780923, 7.17011, 8.959988], [1.791645, 8.942421, 7.158756], [3.583196, 0.00251, 0.012421], [3.561336, 1.783471, 1.786254], [5.366356, 0.00251, 1.797871], [5.366356, 1.789858, 0.00951], [3.575878, 0.00251, 3.58025], [3.582489, 1.793269, 5.37299], [5.366356, 0.00251, 5.374679], [5.366356, 1.79148, 3.576022], [3.573029, 0.00251, 7.171775], [3.563956, 1.782277, 8.959988], [5.366356, 0.00251, 8.953153], [5.366356, 1.790656, 7.16952], [3.554151, 3.555505, 0.007971], [3.573518, 5.36771, 1.786667], [5.366356, 3.574872, 1.786667], [5.366356, 5.36771, 0.009271], [3.577985, 3.579339, 3.577984], [3.579581, 5.36771, 5.374581], [5.366356, 3.580935, 5.374581], [5.366356, 5.36771, 3.576623], [3.578344, 3.579698, 7.170853], [3.573111, 5.36771, 8.961886], [5.366356, 3.574465, 8.961886], [5.366356, 5.36771, 7.172313], [3.554151, 7.179915, 0.007971], [3.561336, 8.951949, 1.786254], [5.366356, 7.160548, 1.786667], [5.366356, 8.945563, 0.00951], [3.577985, 7.156082, 3.577984], [3.582489, 8.942151, 5.37299], [5.366356, 7.154485, 5.374581], [5.366356, 8.943941, 3.576022], [3.578344, 7.155723, 7.170853], [3.563956, 8.953143, 8.959988], [5.366356, 7.160955, 8.961886], [5.366356, 8.944765, 7.16952], [7.149517, 0.00251, 0.012421], [7.171376, 1.783471, 1.786254], [8.975135, 0.00251, 1.798782], [9.031194, 1.702872, 0.01358], [7.156834, 0.00251, 3.58025], [7.150224, 1.793269, 5.37299], [8.93278, 0.00251, 5.374368], [8.943319, 1.790748, 3.586211], [7.159683, 0.00251, 7.171775], [7.168756, 1.782277, 8.959988], [8.978673, 0.00251, 8.961122], [8.941067, 1.792999, 7.158756], [7.178561, 3.555505, 0.007971], [7.159194, 5.36771, 1.786667], [8.950595, 3.56269, 1.786254], [8.944209, 5.36771, 0.00951], [7.154728, 3.579339, 3.577984], [7.153131, 5.36771, 5.374581], [8.940797, 3.583843, 5.37299], [8.942586, 5.36771, 3.576022], [7.154369, 3.579698, 7.170853], [7.159601, 5.36771, 8.961886], [8.951789, 3.565311, 8.959988], [8.94341, 5.36771, 7.16952], [7.178561, 7.179915, 0.007971], [7.171376, 8.951949, 1.786254], [8.950595, 7.17273, 1.786254], [9.031194, 9.032548, 0.01358], [7.154728, 7.156082, 3.577984], [7.150224, 8.942151, 5.37299], [8.940797, 7.151578, 5.37299], [8.943319, 8.944673, 3.586211], [7.154369, 7.155723, 7.170853], [7.168756, 8.953143, 8.959988], [8.951789, 7.17011, 8.959988], [8.941067, 8.942421, 7.158756]]}, "relaxed_by_dft_angstrom": {"symbols": ["B", "Cu", "Cu", "Cu", "Cu", "Cu", "Cu", "Cu", "Cu", "Cu", "Cu", "Cu", "Cu", "Cu", "Cu", "Cu", "Cu", "Cu", "Cu", "Cu", "Cu", "Cu", "Cu", "Cu", "Cu", "Cu", "Cu", "Cu", "Cu", "Cu", "Cu", "Cu", "Cu", "Cu", "Cu", "Cu", "Cu", "Cu", "Cu", "Cu", "Cu", "Cu", "Cu", "Cu", "Cu", "Cu", "Cu", "Cu", "Cu", "Cu", "Cu", "Cu", "Cu", "Cu", "Cu", "Cu", "Cu", "Cu", "Cu", "Cu", "Cu", "Cu", "Cu", "Cu", "Cu", "Cu", "Cu", "Cu", "Cu", "Cu", "Cu", "Cu", "Cu", "Cu", "Cu", "Cu", "Cu", "Cu", "Cu", "Cu", "Cu", "Cu", "Cu", "Cu", "Cu", "Cu", "Cu", "Cu", "Cu", "Cu", "Cu", "Cu", "Cu", "Cu", "Cu", "Cu", "Cu", "Cu", "Cu", "Cu", "Cu", "Cu", "Cu", "Cu", "Cu", "Cu", "Cu", "Cu"], "cell": [[10.7304, 0.0, 0.0], [0.0, 10.7304, 0.0], [0.0, 0.0, 10.7304]], "positions": [[0.001156, 0.00251, -0.284131], [0.001156, 1.755381, 1.787358], [1.754027, 0.00251, 1.787358], [1.715823, 1.717177, 0.010658], [0.001156, 0.00251, 3.612416], [0.001156, 1.800554, 5.374411], [1.799199, 0.00251, 5.374411], [1.788363, 1.789717, 3.582626], [0.001156, 0.00251, 7.125545], [0.001156, 1.752539, 8.968013], [1.751185, 0.00251, 8.968013], [1.789499, 1.790853, 7.161716], [0.001156, 3.588173, 0.012274], [0.001156, 5.36771, 1.798877], [1.781543, 3.563917, 1.786465], [1.789341, 5.36771, 0.007503], [0.001156, 3.573092, 3.577545], [0.001156, 5.36771, 5.372361], [1.79146, 3.583128, 5.372773], [1.789485, 5.36771, 3.576999], [0.001156, 3.573122, 7.171714], [0.001156, 5.36771, 8.951718], [1.781052, 3.564525, 8.958462], [1.789435, 5.36771, 7.16843], [0.001156, 7.147247, 0.012274], [0.001156, 8.98004, 1.787358], [1.781543, 7.171503, 1.786465], [1.715823, 9.018243, 0.010658], [0.001156, 7.162328, 3.577545], [0.001156, 8.934867, 5.374411], [1.79146, 7.152292, 5.372773], [1.788363, 8.945703, 3.582626], [0.001156, 7.162299, 7.171714], [0.001156, 8.982881, 8.968013], [1.781052, 7.170895, 8.958462], [1.789499, 8.944568, 7.161716], [3.586819, 0.00251, 0.012274], [3.562563, 1.782897, 1.786465], [5.366356, 0.00251, 1.798877], [5.366356, 1.790695, 0.007503], [3.571738, 0.00251, 3.577545], [3.581774, 1.792814, 5.372773], [5.366356, 0.00251, 5.372361], [5.366356, 1.790839, 3.576999], [3.571768, 0.00251, 7.171714], [3.563171, 1.782406, 8.958462], [5.366356, 0.00251, 8.951718], [5.366356, 1.790789, 7.16843], [3.556383, 3.557737, 0.007857], [3.573249, 5.36771, 1.787169], [5.366356, 3.574603, 1.787169], [5.366356, 5.36771, 0.009394], [3.577816, 3.57917, 3.577688], [3.579521, 5.36771, 5.372844], [5.366356, 3.580875, 5.372844], [5.366356, 5.36771, 3.575654], [3.578769, 3.580123, 7.16843], [3.573421, 5.36771, 8.960311], [5.366356, 3.574775, 8.960311], [5.366356, 5.36771, 7.170648], [3.556383, 7.177683, 0.007857], [3.562563, 8.952524, 1.786465], [5.366356, 7.160817, 1.787169], [5.366356, 8.944725, 0.007503], [3.577816, 7.15625, 3.577688], [3.581774, 8.942606, 5.372773], [5.366356, 7.154545, 5.372844], [5.366356, 8.944582, 3.576999], [3.578769, 7.155297, 7.16843], [3.563171, 8.953014, 8.958462], [5.366356, 7.160646, 8.960311], [5.366356, 8.944631, 7.16843], [7.145893, 0.00251, 0.012274], [7.170149, 1.782897, 1.786465], [8.978685, 0.00251, 1.787358], [9.016889, 1.717177, 0.010658], [7.160974, 0.00251, 3.577545], [7.150938, 1.792814, 5.372773], [8.933513, 0.00251, 5.374411], [8.944349, 1.789717, 3.582626], [7.160945, 0.00251, 7.171714], [7.169541, 1.782406, 8.958462], [8.981527, 0.00251, 8.968013], [8.943214, 1.790853, 7.161716], [7.176329, 3.557737, 0.007857], [7.159463, 5.36771, 1.787169], [8.95117, 3.563917, 1.786465], [8.943371, 5.36771, 0.007503], [7.154896, 3.57917, 3.577688], [7.153191, 5.36771, 5.372844], [8.941252, 3.583128, 5.372773], [8.943228, 5.36771, 3.576999], [7.153943, 3.580123, 7.16843], [7.159292, 5.36771, 8.960311], [8.95166, 3.564525, 8.958462], [8.943277, 5.36771, 7.16843], [7.176329, 7.177683, 0.007857], [7.170149, 8.952524, 1.786465], [8.95117, 7.171503, 1.786465], [9.016889, 9.018243, 0.010658], [7.154896, 7.15625, 3.577688], [7.150938, 8.942606, 5.372773], [8.941252, 7.152292, 5.372773], [8.944349, 8.945703, 3.582626], [7.153943, 7.155297, 7.16843], [7.169541, 8.953014, 8.958462], [8.95166, 7.170895, 8.958462], [8.943214, 8.944568, 7.161716]]}}, {"cell": "clean Σ5(210) tilt boundary", "dft_version": "0.2.0", "k_mesh": [5, 4, 2], "energy_eV": -583541.2245810655, "stress_GPa": [[1.6863, 0.0022, -0.0422], [0.0022, 2.2322, -0.0148], [-0.0422, -0.0148, 0.4077]], "total_site_moment_bohr_magnetons": 0.0, "start_made_by": "relaxation in the learned potential PET-OMat", "start_angstrom": {"symbols": ["Cu", "Cu", "Cu", "Cu", "Cu", "Cu", "Cu", "Cu", "Cu", "Cu", "Cu", "Cu", "Cu", "Cu", "Cu", "Cu", "Cu", "Cu", "Cu", "Cu", "Cu", "Cu", "Cu", "Cu", "Cu", "Cu", "Cu", "Cu", "Cu", "Cu", "Cu", "Cu", "Cu", "Cu", "Cu", "Cu", "Cu", "Cu", "Cu", "Cu", "Cu", "Cu", "Cu", "Cu", "Cu", "Cu", "Cu", "Cu", "Cu", "Cu", "Cu", "Cu", "Cu", "Cu", "Cu", "Cu", "Cu", "Cu", "Cu", "Cu", "Cu", "Cu", "Cu", "Cu", "Cu", "Cu", "Cu", "Cu", "Cu", "Cu", "Cu", "Cu", "Cu", "Cu", "Cu", "Cu", "Cu", "Cu", "Cu", "Cu", "Cu", "Cu", "Cu", "Cu", "Cu", "Cu", "Cu", "Cu"], "cell": [[7.1536, 0.0, 0.0], [0.0, 7.997968, -0.0], [1.758593, 0.866447, 18.300013]], "positions": [[3.562939, 0.94351, 14.136372], [5.345896, 2.512504, 15.267033], [3.558247, 4.099285, 15.811182], [3.557075, 1.659672, 16.693875], [5.344671, 3.305756, 17.542357], [7.162472, 0.019972, 0.011272], [1.796867, 1.599619, 0.7802], [3.584463, 3.245703, 1.628682], [3.583291, 0.806091, 2.511375], [1.795642, 2.392871, 3.055524], [1.790199, 7.960849, 4.186185], [5.35631, 2.478692, 12.999108], [3.5673, 4.066663, 12.468196], [3.568505, 1.630725, 11.571535], [5.35801, 3.269943, 10.727348], [1.781552, 0.850951, 9.980081], [3.570769, 2.452688, 9.161279], [5.359986, 4.054424, 8.342476], [1.783528, 1.635432, 7.595209], [3.573033, 3.27465, 6.751022], [3.574239, 0.838712, 5.854361], [1.785228, 2.426683, 5.32345], [5.351339, 4.942494, 14.136372], [7.134296, 6.511488, 15.267033], [5.346647, 8.098268, 15.811182], [5.345475, 5.658656, 16.693875], [7.133071, 7.30474, 17.542357], [1.797272, 4.018956, 0.011272], [3.585267, 5.598603, 0.7802], [5.372863, 7.244687, 1.628682], [5.371691, 4.805074, 2.511375], [3.584042, 6.391855, 3.055524], [3.578599, 3.961865, 4.186185], [7.14471, 6.477676, 12.999108], [5.3557, 8.065647, 12.468196], [5.356905, 5.629709, 11.571535], [7.14641, 7.268927, 10.727348], [3.569952, 4.849935, 9.980081], [5.359169, 6.451671, 9.161279], [7.148386, 8.053408, 8.342476], [3.571928, 5.634416, 7.595209], [5.361433, 7.273634, 6.751022], [5.362639, 4.837696, 5.854361], [3.573628, 6.425667, 5.32345], [7.139739, 0.94351, 14.136372], [1.769096, 2.512504, 15.267033], [7.135047, 4.099285, 15.811182], [7.133875, 1.659672, 16.693875], [1.767871, 3.305756, 17.542357], [3.585672, 0.019972, 0.011272], [5.373667, 1.599619, 0.7802], [7.161263, 3.245703, 1.628682], [7.160091, 0.806091, 2.511375], [5.372442, 2.392871, 3.055524], [5.366999, 7.960849, 4.186185], [1.77951, 2.478692, 12.999108], [7.1441, 4.066663, 12.468196], [7.145305, 1.630725, 11.571535], [1.78121, 3.269943, 10.727348], [5.358352, 0.850951, 9.980081], [7.147569, 2.452688, 9.161279], [1.783186, 4.054424, 8.342476], [5.360328, 1.635432, 7.595209], [7.149833, 3.27465, 6.751022], [7.151039, 0.838712, 5.854361], [5.362028, 2.426683, 5.32345], [1.774539, 4.942494, 14.136372], [3.557496, 6.511488, 15.267033], [1.769847, 8.098268, 15.811182], [1.768675, 5.658656, 16.693875], [3.556271, 7.30474, 17.542357], [5.374072, 4.018956, 0.011272], [7.162067, 5.598603, 0.7802], [1.796063, 7.244687, 1.628682], [1.794891, 4.805074, 2.511375], [7.160842, 6.391855, 3.055524], [7.155399, 3.961865, 4.186185], [3.56791, 6.477676, 12.999108], [1.7789, 8.065647, 12.468196], [1.780105, 5.629709, 11.571535], [3.56961, 7.268927, 10.727348], [7.146752, 4.849935, 9.980081], [1.782369, 6.451671, 9.161279], [3.571586, 8.053408, 8.342476], [7.148728, 5.634416, 7.595209], [1.784633, 7.273634, 6.751022], [1.785839, 4.837696, 5.854361], [7.150428, 6.425667, 5.32345]]}, "relaxed_by_dft_angstrom": {"symbols": ["Cu", "Cu", "Cu", "Cu", "Cu", "Cu", "Cu", "Cu", "Cu", "Cu", "Cu", "Cu", "Cu", "Cu", "Cu", "Cu", "Cu", "Cu", "Cu", "Cu", "Cu", "Cu", "Cu", "Cu", "Cu", "Cu", "Cu", "Cu", "Cu", "Cu", "Cu", "Cu", "Cu", "Cu", "Cu", "Cu", "Cu", "Cu", "Cu", "Cu", "Cu", "Cu", "Cu", "Cu", "Cu", "Cu", "Cu", "Cu", "Cu", "Cu", "Cu", "Cu", "Cu", "Cu", "Cu", "Cu", "Cu", "Cu", "Cu", "Cu", "Cu", "Cu", "Cu", "Cu", "Cu", "Cu", "Cu", "Cu", "Cu", "Cu", "Cu", "Cu", "Cu", "Cu", "Cu", "Cu", "Cu", "Cu", "Cu", "Cu", "Cu", "Cu", "Cu", "Cu", "Cu", "Cu", "Cu", "Cu"], "cell": [[7.1536, 0.0, 0.0], [0.0, 7.997968, 0.0], [1.758593, 0.866447, 18.300013]], "positions": [[3.562939, 0.94351, 14.136372], [5.345896, 2.512504, 15.267033], [3.558247, 4.099284, 15.811182], [3.557075, 1.659672, 16.693875], [5.344671, 3.305756, 17.542357], [7.162473, 0.019972, 0.011272], [1.796867, 1.599619, 0.7802], [3.584463, 3.245703, 1.628682], [3.583291, 0.806091, 2.511375], [1.795642, 2.392871, 3.055524], [1.790199, 7.960849, 4.186185], [5.35631, 2.478692, 12.999108], [3.5673, 4.066663, 12.468196], [3.568505, 1.630725, 11.571535], [5.35801, 3.269943, 10.727348], [1.781552, 0.850951, 9.980081], [3.570769, 2.452687, 9.161279], [5.359986, 4.054424, 8.342476], [1.783528, 1.635432, 7.595209], [3.573033, 3.27465, 6.751022], [3.574239, 0.838712, 5.854361], [1.785228, 2.426683, 5.32345], [5.351339, 4.942494, 14.136372], [7.134296, 6.511488, 15.267033], [5.346647, 8.098268, 15.811182], [5.345475, 5.658656, 16.693875], [7.133071, 7.30474, 17.542357], [1.797273, 4.018956, 0.011272], [3.585267, 5.598603, 0.7802], [5.372863, 7.244687, 1.628682], [5.371691, 4.805075, 2.511375], [3.584042, 6.391855, 3.055524], [3.578599, 3.961865, 4.186185], [7.14471, 6.477676, 12.999108], [5.3557, 8.065647, 12.468196], [5.356905, 5.629709, 11.571535], [7.14641, 7.268927, 10.727348], [3.569952, 4.849935, 9.980081], [5.359169, 6.451672, 9.161279], [7.148386, 8.053408, 8.342476], [3.571928, 5.634416, 7.595209], [5.361433, 7.273634, 6.751022], [5.362639, 4.837696, 5.854361], [3.573628, 6.425667, 5.32345], [7.139739, 0.94351, 14.136372], [1.769096, 2.512504, 15.267033], [7.135047, 4.099284, 15.811182], [7.133875, 1.659672, 16.693875], [1.767871, 3.305756, 17.542357], [3.585673, 0.019972, 0.011272], [5.373667, 1.599619, 0.7802], [7.161263, 3.245703, 1.628682], [7.160091, 0.806091, 2.511375], [5.372442, 2.392871, 3.055524], [5.366999, 7.960849, 4.186185], [1.77951, 2.478692, 12.999108], [7.1441, 4.066663, 12.468196], [7.145305, 1.630725, 11.571535], [1.78121, 3.269943, 10.727348], [5.358352, 0.850951, 9.980081], [7.147569, 2.452687, 9.161279], [1.783186, 4.054424, 8.342476], [5.360328, 1.635432, 7.595209], [7.149833, 3.27465, 6.751022], [7.151039, 0.838712, 5.854361], [5.362028, 2.426683, 5.32345], [1.774539, 4.942494, 14.136372], [3.557496, 6.511488, 15.267033], [1.769847, 8.098268, 15.811182], [1.768675, 5.658656, 16.693875], [3.556271, 7.30474, 17.542357], [5.374073, 4.018956, 0.011272], [7.162067, 5.598603, 0.7802], [1.796063, 7.244687, 1.628682], [1.794891, 4.805075, 2.511375], [7.160842, 6.391855, 3.055524], [7.155399, 3.961865, 4.186185], [3.56791, 6.477676, 12.999108], [1.7789, 8.065647, 12.468196], [1.780105, 5.629709, 11.571535], [3.56961, 7.268927, 10.727348], [7.146752, 4.849935, 9.980081], [1.782369, 6.451672, 9.161279], [3.571586, 8.053408, 8.342476], [7.148728, 5.634416, 7.595209], [1.784633, 7.273634, 6.751022], [1.785839, 4.837696, 5.854361], [7.150428, 6.425667, 5.32345]]}}, {"cell": "Σ5(210) tilt boundary with one B", "site": "interstitial, 9 neighbours at 2.08–2.46 Å and the next at 2.98", "energy_from_the_grain_eV": -1.694, "k_mesh": [5, 4, 2], "energy_eV": -583697.8027200184, "stress_GPa": [[1.6394, -0.0005, -0.0847], [-0.0005, 1.683, 0.0363], [-0.0847, 0.0363, -0.5409]], "total_site_moment_bohr_magnetons": 0.0, "start_made_by": "relaxation in the learned potential PET-OMat", "start_angstrom": {"symbols": ["Cu", "Cu", "Cu", "Cu", "Cu", "Cu", "Cu", "Cu", "Cu", "Cu", "Cu", "Cu", "Cu", "Cu", "Cu", "Cu", "Cu", "Cu", "Cu", "Cu", "Cu", "Cu", "Cu", "Cu", "Cu", "Cu", "Cu", "Cu", "Cu", "Cu", "Cu", "Cu", "Cu", "Cu", "Cu", "Cu", "Cu", "Cu", "Cu", "Cu", "Cu", "Cu", "Cu", "Cu", "Cu", "Cu", "Cu", "Cu", "Cu", "Cu", "Cu", "Cu", "Cu", "Cu", "Cu", "Cu", "Cu", "Cu", "Cu", "Cu", "Cu", "Cu", "Cu", "Cu", "Cu", "Cu", "Cu", "Cu", "Cu", "Cu", "Cu", "Cu", "Cu", "Cu", "Cu", "Cu", "Cu", "Cu", "Cu", "Cu", "Cu", "Cu", "Cu", "Cu", "Cu", "Cu", "Cu", "Cu", "B"], "cell": [[7.1536, 0.0, 0.0], [0.0, 7.997968, 0.0], [1.758593, 0.866447, 18.300013]], "positions": [[3.556307, 0.937375, 14.141581], [5.33854, 2.504823, 15.271896], [3.55149, 4.093649, 15.798593], [3.549612, 1.657442, 16.694935], [5.331762, 3.303906, 17.534838], [7.161029, 0.02401, 0.010383], [1.789391, 1.601107, 0.784918], [3.568607, 3.24084, 1.610549], [3.55012, 0.825568, 2.508921], [1.787882, 2.437409, 3.065606], [1.783813, 7.931828, 4.190647], [5.3497, 2.465832, 13.009938], [3.560585, 4.055021, 12.485721], [3.56133, 1.619384, 11.584634], [5.351335, 3.258344, 10.748825], [1.774832, 0.843223, 9.993199], [3.559813, 2.443042, 9.184093], [5.352903, 4.042376, 8.38407], [1.777174, 1.630464, 7.601583], [3.560183, 3.260151, 6.780834], [3.538739, 0.847353, 5.867699], [1.777691, 2.467767, 5.324401], [5.344217, 4.938029, 14.137244], [7.12755, 6.506746, 15.267408], [5.341176, 8.093905, 15.810732], [5.33511, 5.653808, 16.681667], [7.125689, 7.302559, 17.537038], [1.789795, 4.016345, -0.002989], [3.562016, 5.600591, 0.757537], [5.36568, 7.276997, 1.589124], [5.364392, 4.779025, 2.399868], [3.612185, 6.401696, 3.044131], [3.639894, 4.010244, 4.190881], [7.136022, 6.469959, 13.003226], [5.34876, 8.056165, 12.477388], [5.35034, 5.619387, 11.580941], [7.138631, 7.26228, 10.736801], [3.561132, 4.8406, 10.003917], [5.352628, 6.442327, 9.177708], [7.150589, 8.051215, 8.353968], [3.551554, 5.630231, 7.626873], [5.354824, 7.29873, 6.803986], [5.355868, 4.796385, 5.976105], [3.611881, 6.42238, 5.338714], [7.13328, 0.936716, 14.142276], [1.762716, 2.504612, 15.269423], [7.12827, 4.091379, 15.798859], [7.127181, 1.657609, 16.695582], [1.766553, 3.303528, 17.533713], [3.572484, 0.024258, 0.010943], [5.366453, 1.611847, 0.772813], [7.162233, 3.241001, 1.610383], [7.178707, 0.825332, 2.508165], [5.365103, 2.377278, 3.053084], [5.360738, 8.010201, 4.190203], [1.771857, 2.467857, 13.006934], [7.13685, 4.055832, 12.487275], [7.138767, 1.619455, 11.58418], [1.774161, 3.261362, 10.745557], [5.351871, 0.843361, 9.99162], [7.145021, 2.443038, 9.183752], [1.77715, 4.044847, 8.366277], [5.353749, 1.639988, 7.615188], [7.148945, 3.260476, 6.781626], [7.173322, 0.847144, 5.868676], [5.355628, 2.393454, 5.334596], [1.767859, 4.939018, 14.138317], [3.550686, 6.510434, 15.263782], [1.761586, 8.093485, 15.810645], [1.76489, 5.654089, 16.682416], [3.549208, 7.309696, 17.532424], [5.367168, 4.013076, -0.020217], [7.170541, 5.600973, 0.758527], [1.78819, 7.236901, 1.640307], [1.786893, 4.826604, 2.513331], [7.116846, 6.401619, 3.046119], [7.079456, 4.013581, 4.192292], [3.56235, 6.469152, 13.001221], [1.771947, 8.055374, 12.480273], [1.772759, 5.620589, 11.585752], [3.563881, 7.262543, 10.736571], [7.142023, 4.840193, 10.004227], [1.775928, 6.448143, 9.1825], [3.556536, 8.0514, 8.354302], [7.156408, 5.629852, 7.628086], [1.779084, 7.255932, 6.744663], [1.779722, 4.853371, 5.867005], [7.101624, 6.423078, 5.341016], [5.362089, 5.843744, 4.183519]]}, "relaxed_by_dft_angstrom": {"symbols": ["Cu", "Cu", "Cu", "Cu", "Cu", "Cu", "Cu", "Cu", "Cu", "Cu", "Cu", "Cu", "Cu", "Cu", "Cu", "Cu", "Cu", "Cu", "Cu", "Cu", "Cu", "Cu", "Cu", "Cu", "Cu", "Cu", "Cu", "Cu", "Cu", "Cu", "Cu", "Cu", "Cu", "Cu", "Cu", "Cu", "Cu", "Cu", "Cu", "Cu", "Cu", "Cu", "Cu", "Cu", "Cu", "Cu", "Cu", "Cu", "Cu", "Cu", "Cu", "Cu", "Cu", "Cu", "Cu", "Cu", "Cu", "Cu", "Cu", "Cu", "Cu", "Cu", "Cu", "Cu", "Cu", "Cu", "Cu", "Cu", "Cu", "Cu", "Cu", "Cu", "Cu", "Cu", "Cu", "Cu", "Cu", "Cu", "Cu", "Cu", "Cu", "Cu", "Cu", "Cu", "Cu", "Cu", "Cu", "Cu", "B"], "cell": [[7.1536, 0.0, 0.0], [0.0, 7.997968, 0.0], [1.758593, 0.866447, 18.300013]], "positions": [[3.556333, 0.924379, 14.141979], [5.339887, 2.4968, 15.270648], [3.551594, 4.087442, 15.807389], [3.550125, 1.657928, 16.695061], [5.332135, 3.301174, 17.533895], [7.159984, 0.027126, 0.012861], [1.788904, 1.605221, 0.787279], [3.56772, 3.243028, 1.609922], [3.552481, 0.830267, 2.502011], [1.78868, 2.447453, 3.068766], [1.7832, 7.94675, 4.191217], [5.349539, 2.458755, 13.01245], [3.561769, 4.050125, 12.477741], [3.561782, 1.618002, 11.584779], [5.351755, 3.253789, 10.75025], [1.774569, 0.845339, 9.99203], [3.560604, 2.445525, 9.182171], [5.3539, 4.045307, 8.38942], [1.777064, 1.636525, 7.600566], [3.559659, 3.263891, 6.777024], [3.54314, 0.849599, 5.877359], [1.778391, 2.471053, 5.321686], [5.344729, 4.928255, 14.136575], [7.126951, 6.500647, 15.265224], [5.341703, 8.088745, 15.829122], [5.334003, 5.650891, 16.677835], [7.125937, 7.299751, 17.537982], [1.789685, 4.016796, -0.007156], [3.562127, 5.604429, 0.755533], [5.36527, 7.280048, 1.590564], [5.363623, 4.782041, 2.368148], [3.609162, 6.406177, 3.044432], [3.655984, 4.03288, 4.191252], [7.136591, 6.467498, 13.003796], [5.349539, 8.050543, 12.463004], [5.351136, 5.616644, 11.584289], [7.138896, 7.259978, 10.73357], [3.560268, 4.840296, 10.008585], [5.352781, 6.442304, 9.177796], [7.150685, 8.054695, 8.351412], [3.551571, 5.635147, 7.629584], [5.35505, 7.303032, 6.806146], [5.356605, 4.80068, 6.003637], [3.611496, 6.425645, 5.340893], [7.132966, 0.924422, 14.144798], [1.761956, 2.496792, 15.268996], [7.128207, 4.084465, 15.806215], [7.127007, 1.656265, 16.697441], [1.766326, 3.301886, 17.533487], [3.573155, 0.027069, 0.013726], [5.36622, 1.616447, 0.775324], [7.162387, 3.241961, 1.611354], [7.175796, 0.830836, 2.502839], [5.364098, 2.379438, 3.056035], [5.35956, 8.011119, 4.192143], [1.772795, 2.461182, 13.009726], [7.13627, 4.050072, 12.481075], [7.138725, 1.61759, 11.585974], [1.774473, 3.258354, 10.746476], [5.352243, 0.843596, 9.989545], [7.144944, 2.444182, 9.182928], [1.776724, 4.047124, 8.366535], [5.35404, 1.645724, 7.6134], [7.150462, 3.263116, 6.777871], [7.168297, 0.849184, 5.875965], [5.35555, 2.3931, 5.331999], [1.768018, 4.930558, 14.136195], [3.55138, 6.504924, 15.261955], [1.761238, 8.088399, 15.827203], [1.766255, 5.651873, 16.676986], [3.549197, 7.308454, 17.533411], [5.366793, 4.013542, -0.029414], [7.169572, 5.6037, 0.756589], [1.787767, 7.244578, 1.64072], [1.78696, 4.828897, 2.495085], [7.118122, 6.406196, 3.046647], [7.063644, 4.032699, 4.190378], [3.562449, 6.465443, 13.002649], [1.771623, 8.050154, 12.465196], [1.772635, 5.617911, 11.588811], [3.56393, 7.259994, 10.734895], [7.14379, 4.839371, 10.008989], [1.775798, 6.448701, 9.183087], [3.556451, 8.055154, 8.353289], [7.156889, 5.634531, 7.630395], [1.778616, 7.261785, 6.743873], [1.779495, 4.853756, 5.877102], [7.101478, 6.425156, 5.342805], [5.360173, 5.811636, 4.178906]]}}, {"cell": "Σ5(210) tilt boundary with one B", "site": "in place of one Cu, 0.5 Å from site 1, with like sites only 2.27 Å apart, 9 neighbours at 2.15–2.30 Å and the next at 3.18", "energy_from_the_grain_eV": -1.551, "k_mesh": [5, 4, 2], "energy_eV": -577066.3916690188, "stress_GPa": [[2.7569, -0.0044, -0.0739], [-0.0044, 3.1445, -0.7708], [-0.0739, -0.7708, 2.0734]], "total_site_moment_bohr_magnetons": 0.0, "start_made_by": "relaxation in the learned potential PET-OMat", "start_angstrom": {"symbols": ["Cu", "Cu", "Cu", "Cu", "Cu", "Cu", "Cu", "Cu", "Cu", "Cu", "Cu", "Cu", "Cu", "Cu", "Cu", "Cu", "Cu", "Cu", "Cu", "Cu", "Cu", "Cu", "Cu", "Cu", "Cu", "Cu", "Cu", "Cu", "Cu", "Cu", "Cu", "Cu", "Cu", "Cu", "Cu", "Cu", "Cu", "Cu", "Cu", "Cu", "Cu", "Cu", "Cu", "Cu", "Cu", "Cu", "Cu", "Cu", "Cu", "Cu", "Cu", "Cu", "Cu", "Cu", "Cu", "Cu", "Cu", "Cu", "Cu", "Cu", "Cu", "Cu", "Cu", "Cu", "Cu", "Cu", "Cu", "Cu", "Cu", "Cu", "Cu", "Cu", "Cu", "Cu", "Cu", "Cu", "Cu", "Cu", "Cu", "Cu", "Cu", "Cu", "Cu", "Cu", "Cu", "Cu", "Cu", "B"], "cell": [[7.1536, 0.0, 0.0], [0.0, 7.997968, 0.0], [1.758593, 0.866447, 18.300013]], "positions": [[3.564395, 0.948212, 14.142321], [5.346243, 2.377417, 15.291233], [3.555676, 3.959701, 15.824256], [3.559362, 1.497813, 16.728262], [5.343718, 3.128972, 17.583089], [7.162162, -0.16821, 0.056264], [1.80513, 1.385973, 0.836419], [3.583578, 3.033795, 1.680115], [3.582299, 0.544424, 2.538828], [1.847371, 2.110523, 3.156443], [1.757728, 7.742412, 4.228005], [5.355941, 2.611667, 13.016215], [3.567148, 4.20523, 12.44224], [3.568628, 1.783956, 11.557135], [5.363397, 3.425075, 10.717321], [1.789645, 1.017641, 9.956305], [3.571031, 2.645904, 9.124335], [5.381741, 4.25003, 8.294683], [1.803381, 1.804309, 7.571254], [3.573785, 3.619122, 6.730349], [3.576783, 0.948866, 5.732904], [1.852439, 2.689142, 5.383462], [5.353257, 4.946004, 14.151179], [7.137686, 6.372191, 15.309824], [5.346598, 7.954418, 15.822233], [5.343719, 5.504714, 16.741115], [7.144008, 7.128479, 17.604024], [1.790958, 3.830677, 0.061487], [3.584233, 5.402152, 0.844546], [5.417229, 7.008891, 1.719809], [5.394964, 4.576201, 2.560551], [3.582837, 6.180027, 3.132047], [3.577446, 3.941905, 4.184563], [7.143572, 6.609811, 13.034635], [5.352475, 8.204511, 12.438644], [5.363335, 5.779651, 11.569722], [7.146188, 7.428088, 10.74031], [3.569743, 5.00763, 9.982204], [5.389894, 6.631791, 9.147142], [7.148421, 8.246847, 8.327154], [3.570802, 5.853736, 7.681926], [5.426966, 7.431395, 6.693629], [5.743792, 5.21403, 5.371395], [3.57577, 6.403609, 5.420181], [7.137195, 0.948998, 14.142831], [1.769576, 2.372575, 15.28576], [7.137108, 3.95827, 15.828609], [7.13136, 1.497556, 16.728513], [1.76791, 3.124262, 17.571089], [3.584861, -0.186704, 0.05989], [5.363779, 1.386018, 0.836224], [7.16044, 2.981552, 1.655676], [7.159707, 0.58446, 2.561011], [5.318078, 2.108816, 3.15656], [5.402576, 7.740345, 4.227548], [1.779521, 2.61273, 13.013089], [7.143378, 4.20724, 12.432065], [7.144875, 1.782305, 11.563315], [1.77519, 3.425465, 10.715778], [5.350318, 1.017517, 9.955379], [7.147098, 2.625755, 9.136052], [1.761993, 4.249561, 8.294001], [5.340466, 1.804878, 7.569963], [7.150591, 3.42913, 6.731448], [7.152085, 1.02199, 5.636092], [5.298875, 2.692186, 5.382339], [1.77151, 4.94481, 14.152054], [3.555036, 6.374285, 15.302195], [1.769638, 7.957856, 15.820212], [1.769856, 5.509027, 16.757159], [3.544086, 7.127985, 17.601668], [5.379163, 3.830847, 0.061119], [7.160764, 5.405298, 0.923153], [1.749516, 7.008496, 1.719873], [1.768643, 4.577216, 2.560075], [7.159012, 6.136827, 3.431256], [7.156388, 3.563186, 4.07308], [3.568293, 6.607066, 13.023242], [1.781053, 8.204389, 12.441469], [1.773073, 5.779558, 11.571184], [3.569017, 7.417907, 10.717983], [7.146835, 5.022472, 9.926611], [1.751097, 6.631736, 9.148269], [3.572043, 8.226749, 8.28772], [7.149127, 5.830733, 7.442652], [1.721498, 7.43218, 6.693987], [1.410008, 5.212319, 5.37888], [7.154097, 6.889096, 5.454898]]}, "relaxed_by_dft_angstrom": {"symbols": ["Cu", "Cu", "Cu", "Cu", "Cu", "Cu", "Cu", "Cu", "Cu", "Cu", "Cu", "Cu", "Cu", "Cu", "Cu", "Cu", "Cu", "Cu", "Cu", "Cu", "Cu", "Cu", "Cu", "Cu", "Cu", "Cu", "Cu", "Cu", "Cu", "Cu", "Cu", "Cu", "Cu", "Cu", "Cu", "Cu", "Cu", "Cu", "Cu", "Cu", "Cu", "Cu", "Cu", "Cu", "Cu", "Cu", "Cu", "Cu", "Cu", "Cu", "Cu", "Cu", "Cu", "Cu", "Cu", "Cu", "Cu", "Cu", "Cu", "Cu", "Cu", "Cu", "Cu", "Cu", "Cu", "Cu", "Cu", "Cu", "Cu", "Cu", "Cu", "Cu", "Cu", "Cu", "Cu", "Cu", "Cu", "Cu", "Cu", "Cu", "Cu", "Cu", "Cu", "Cu", "Cu", "Cu", "Cu", "B"], "cell": [[7.1536, 0.0, 0.0], [0.0, 7.997968, 0.0], [1.758593, 0.866447, 18.300013]], "positions": [[3.562683, 0.943396, 14.137205], [5.346501, 2.375335, 15.28642], [3.554583, 3.955318, 15.840568], [3.561053, 1.493968, 16.725414], [5.344109, 3.12693, 17.582513], [7.161447, -0.171702, 0.05287], [1.806464, 1.38674, 0.833416], [3.583188, 3.03288, 1.684296], [3.582333, 0.550713, 2.537875], [1.840886, 2.113871, 3.152844], [1.744074, 7.754492, 4.234122], [5.359131, 2.607144, 13.011534], [3.56742, 4.200851, 12.430777], [3.568575, 1.786886, 11.556706], [5.363187, 3.426379, 10.710004], [1.790299, 1.019531, 9.956506], [3.571167, 2.648661, 9.120517], [5.384446, 4.255546, 8.288121], [1.805956, 1.807961, 7.569717], [3.574007, 3.623724, 6.72538], [3.575497, 0.944081, 5.751264], [1.856354, 2.679904, 5.376869], [5.354664, 4.941085, 14.145239], [7.13872, 6.368697, 15.306422], [5.3461, 7.95076, 15.832051], [5.344042, 5.502097, 16.739648], [7.141039, 7.12487, 17.602926], [1.791472, 3.830722, 0.063574], [3.58359, 5.403247, 0.848338], [5.416278, 7.00972, 1.724046], [5.395318, 4.583031, 2.555724], [3.582175, 6.188876, 3.138321], [3.578799, 3.944225, 4.178772], [7.144953, 6.604746, 13.033778], [5.351839, 8.200335, 12.431568], [5.362143, 5.781544, 11.570854], [7.146726, 7.427125, 10.738241], [3.569986, 5.01156, 9.979232], [5.390916, 6.630909, 9.146165], [7.14921, 8.250747, 8.330903], [3.571336, 5.856937, 7.675425], [5.421021, 7.433483, 6.704233], [5.735046, 5.208432, 5.383621], [3.576382, 6.409427, 5.418023], [7.138544, 0.943094, 14.137858], [1.769125, 2.369802, 15.281625], [7.137616, 3.954533, 15.844664], [7.129469, 1.493257, 16.726548], [1.767787, 3.118336, 17.571246], [3.584897, -0.187752, 0.064216], [5.361914, 1.386638, 0.834037], [7.160101, 2.985415, 1.65578], [7.159044, 0.588032, 2.537548], [5.324319, 2.112173, 3.153339], [5.414616, 7.752569, 4.234223], [1.777127, 2.60797, 13.00883], [7.144134, 4.205099, 12.412859], [7.14515, 1.781412, 11.560537], [1.776004, 3.426096, 10.708393], [5.349892, 1.019608, 9.957613], [7.147724, 2.627051, 9.132106], [1.760693, 4.254533, 8.288181], [5.337882, 1.808536, 7.570353], [7.151199, 3.429264, 6.724011], [7.15218, 1.034608, 5.689416], [5.295448, 2.680619, 5.377224], [1.769559, 4.936963, 14.14863], [3.553308, 6.368946, 15.298464], [1.769733, 7.953764, 15.834559], [1.769195, 5.506523, 16.759745], [3.546873, 7.125016, 17.599521], [5.378033, 3.830419, 0.063567], [7.16065, 5.409967, 0.920534], [1.749484, 7.009229, 1.723447], [1.767306, 4.583691, 2.55753], [7.15694, 6.135354, 3.432655], [7.155434, 3.56888, 4.074652], [3.568446, 6.601468, 13.023375], [1.782195, 8.200397, 12.430318], [1.775268, 5.780875, 11.571682], [3.569048, 7.417486, 10.71724], [7.147723, 5.025304, 9.929037], [1.75171, 6.630829, 9.146334], [3.571635, 8.228691, 8.2941], [7.150514, 5.832641, 7.447967], [1.727383, 7.432345, 6.703596], [1.418207, 5.207678, 5.385158], [7.153582, 6.891135, 5.456965]]}}, {"cell": "Σ5(210) tilt boundary with one B", "site": "interstitial, with the grains slid, 9 neighbours at 2.06–2.31 Å and the next at 2.84", "energy_from_the_grain_eV": -1.194, "k_mesh": [5, 4, 2], "energy_eV": -583697.3172612392, "stress_GPa": [[0.9131, -0.0096, -0.101], [-0.0096, 1.5611, -1.2816], [-0.101, -1.2816, 0.1618]], "total_site_moment_bohr_magnetons": 0.0, "start_made_by": "relaxation in the learned potential PET-OMat", "start_angstrom": {"symbols": ["Cu", "Cu", "Cu", "Cu", "Cu", "Cu", "Cu", "Cu", "Cu", "Cu", "Cu", "Cu", "Cu", "Cu", "Cu", "Cu", "Cu", "Cu", "Cu", "Cu", "Cu", "Cu", "Cu", "Cu", "Cu", "Cu", "Cu", "Cu", "Cu", "Cu", "Cu", "Cu", "Cu", "Cu", "Cu", "Cu", "Cu", "Cu", "Cu", "Cu", "Cu", "Cu", "Cu", "Cu", "Cu", "Cu", "Cu", "Cu", "Cu", "Cu", "Cu", "Cu", "Cu", "Cu", "Cu", "Cu", "Cu", "Cu", "Cu", "Cu", "Cu", "Cu", "Cu", "Cu", "Cu", "Cu", "Cu", "Cu", "Cu", "Cu", "Cu", "Cu", "Cu", "Cu", "Cu", "Cu", "Cu", "Cu", "Cu", "Cu", "Cu", "Cu", "Cu", "Cu", "Cu", "Cu", "Cu", "Cu", "B"], "cell": [[7.1536, 0.0, 0.0], [0.0, 7.997968, 0.0], [1.758593, 0.866447, 18.300013]], "positions": [[3.564644, 1.006252, 14.159223], [5.34741, 2.26969, 15.340842], [3.554852, 3.84392, 15.782195], [3.557655, 1.377531, 16.733391], [5.343934, 3.010604, 17.609831], [7.161888, -0.302727, 0.007284], [1.78765, 1.268749, 0.839645], [3.583157, 2.89031, 1.712552], [3.582665, 0.415586, 2.378984], [1.811294, 1.985383, 3.218557], [1.78408, 7.502917, 4.026614], [5.342244, 2.725927, 13.098151], [3.566656, 4.32816, 12.464071], [3.567866, 1.899229, 11.641268], [5.364648, 3.570482, 10.807116], [1.749868, 1.143879, 10.091532], [3.570218, 2.831691, 9.288818], [5.377175, 4.422975, 8.378563], [1.79651, 2.015685, 7.812584], [3.576089, 3.796014, 6.794731], [3.579333, 0.925426, 4.787813], [1.935623, 2.553897, 5.529803], [5.346941, 5.004736, 14.145813], [7.13823, 6.252735, 15.313691], [5.346577, 7.838502, 15.745442], [5.348132, 5.367596, 16.726532], [7.145915, 6.994174, 17.56551], [1.791922, 3.694234, 0.054248], [3.584968, 5.248569, 0.80055], [5.413898, 6.842059, 1.624407], [5.386766, 4.429197, 2.544947], [3.582712, 6.026877, 3.062661], [3.578982, 3.822418, 4.18109], [7.143259, 6.719904, 13.07653], [5.353968, 8.31051, 12.510079], [5.359515, 5.920046, 11.609154], [7.145772, 7.556505, 10.779407], [3.568778, 5.191245, 10.010495], [5.390404, 6.81524, 9.164548], [7.148786, 8.363667, 8.204563], [3.569709, 6.056528, 7.686734], [5.121191, 7.875555, 6.582513], [5.610815, 5.053689, 5.602906], [3.577396, 6.327726, 5.356752], [7.13639, 1.004317, 14.166045], [1.769761, 2.262984, 15.334503], [7.138872, 3.845497, 15.777708], [7.13371, 1.378488, 16.735677], [1.766712, 3.013292, 17.595875], [3.585499, -0.32178, -0.0077], [5.380465, 1.268745, 0.840582], [7.159936, 2.860316, 1.706824], [7.159104, 0.410087, 2.479753], [5.352869, 1.984871, 3.219079], [5.375703, 7.503463, 4.026847], [1.792559, 2.727217, 13.095621], [7.143039, 4.321615, 12.484841], [7.144434, 1.906765, 11.677466], [1.773046, 3.570831, 10.805663], [5.388182, 1.143818, 10.091908], [7.147033, 2.767537, 9.268275], [1.764737, 4.42292, 8.375995], [5.346762, 2.016077, 7.813263], [7.150609, 3.449782, 6.802305], [7.155118, 1.208252, 4.947226], [5.21961, 2.553548, 5.52972], [1.777479, 5.00207, 14.149753], [3.556242, 6.250015, 15.324117], [1.77062, 7.840971, 15.75093], [1.766863, 5.375692, 16.746625], [3.542368, 6.995037, 17.569797], [5.37806, 3.693641, 0.055404], [7.160269, 5.246058, 0.881334], [1.753022, 6.842579, 1.625723], [1.777606, 4.429984, 2.542461], [7.158223, 5.93268, 3.335678], [7.158382, 3.5743, 4.194416], [3.56797, 6.713783, 13.086784], [1.778374, 8.311012, 12.512663], [1.77614, 5.919922, 11.611534], [3.567634, 7.547741, 10.802002], [7.146804, 5.170788, 10.017393], [1.748538, 6.814666, 9.164304], [3.570925, 8.417524, 8.485749], [7.145362, 5.922983, 7.619766], [2.030643, 7.877816, 6.579327], [1.544194, 5.054639, 5.616421], [7.154793, 6.943453, 5.557307], [3.574724, 1.601749, 6.727884]]}, "relaxed_by_dft_angstrom": {"symbols": ["Cu", "Cu", "Cu", "Cu", "Cu", "Cu", "Cu", "Cu", "Cu", "Cu", "Cu", "Cu", "Cu", "Cu", "Cu", "Cu", "Cu", "Cu", "Cu", "Cu", "Cu", "Cu", "Cu", "Cu", "Cu", "Cu", "Cu", "Cu", "Cu", "Cu", "Cu", "Cu", "Cu", "Cu", "Cu", "Cu", "Cu", "Cu", "Cu", "Cu", "Cu", "Cu", "Cu", "Cu", "Cu", "Cu", "Cu", "Cu", "Cu", "Cu", "Cu", "Cu", "Cu", "Cu", "Cu", "Cu", "Cu", "Cu", "Cu", "Cu", "Cu", "Cu", "Cu", "Cu", "Cu", "Cu", "Cu", "Cu", "Cu", "Cu", "Cu", "Cu", "Cu", "Cu", "Cu", "Cu", "Cu", "Cu", "Cu", "Cu", "Cu", "Cu", "Cu", "Cu", "Cu", "Cu", "Cu", "Cu", "B"], "cell": [[7.1536, 0.0, 0.0], [0.0, 7.997968, 0.0], [1.758593, 0.866447, 18.300013]], "positions": [[3.565318, 1.00239, 14.156388], [5.346855, 2.274176, 15.331965], [3.555068, 3.843229, 15.810494], [3.559005, 1.373513, 16.72965], [5.344563, 3.005951, 17.605889], [7.161329, -0.305538, 0.003661], [1.788795, 1.268266, 0.835595], [3.582753, 2.886726, 1.713821], [3.582045, 0.41748, 2.373359], [1.811946, 1.993209, 3.220278], [1.779902, 7.514979, 4.019005], [5.341515, 2.720817, 13.089851], [3.56661, 4.326124, 12.456144], [3.567514, 1.901139, 11.638425], [5.362399, 3.571562, 10.799303], [1.751156, 1.143332, 10.094987], [3.570414, 2.829978, 9.284875], [5.38206, 4.425426, 8.372464], [1.791552, 2.01629, 7.820047], [3.575849, 3.783839, 6.802849], [3.577651, 0.930045, 4.774491], [1.929611, 2.546037, 5.535373], [5.346119, 4.998649, 14.142016], [7.136991, 6.251662, 15.310472], [5.346988, 7.837737, 15.760765], [5.348473, 5.366344, 16.729434], [7.144139, 6.989925, 17.565198], [1.791376, 3.691612, 0.060843], [3.584535, 5.246683, 0.805314], [5.411253, 6.84168, 1.624456], [5.386586, 4.433907, 2.540865], [3.581738, 6.026811, 3.067862], [3.578278, 3.816129, 4.181461], [7.143994, 6.715056, 13.074818], [5.354754, 8.307044, 12.505094], [5.357086, 5.919847, 11.607861], [7.145716, 7.552943, 10.779056], [3.569406, 5.190979, 10.003817], [5.384075, 6.812681, 9.162054], [7.148022, 8.367211, 8.240699], [3.570261, 6.048017, 7.67369], [5.126497, 7.880196, 6.58522], [5.584259, 5.055601, 5.628569], [3.577195, 6.349801, 5.350385], [7.136238, 1.003053, 14.160803], [1.770744, 2.265468, 15.328539], [7.139018, 3.84425, 15.800886], [7.132441, 1.376107, 16.731294], [1.767087, 3.007704, 17.595221], [3.585673, -0.325047, -0.007189], [5.379662, 1.269396, 0.837754], [7.160176, 2.862182, 1.710469], [7.158771, 0.415482, 2.462603], [5.350826, 1.99225, 3.222585], [5.378302, 7.514203, 4.02026], [1.793764, 2.72329, 13.090319], [7.143099, 4.320055, 12.474722], [7.14512, 1.907788, 11.677466], [1.775402, 3.572265, 10.798241], [5.388034, 1.143648, 10.096081], [7.147303, 2.775304, 9.271647], [1.760038, 4.425557, 8.370525], [5.351621, 2.016512, 7.822268], [7.14988, 3.457378, 6.799681], [7.155769, 1.202237, 4.915135], [5.225141, 2.545311, 5.536746], [1.778095, 4.999343, 14.145301], [3.557449, 6.250514, 15.320978], [1.76991, 7.83895, 15.763927], [1.766718, 5.373606, 16.747705], [3.544375, 6.990203, 17.568855], [5.378774, 3.690982, 0.061562], [7.160349, 5.251252, 0.879073], [1.754937, 6.841902, 1.624633], [1.777004, 4.434308, 2.537821], [7.157761, 5.93978, 3.328029], [7.158966, 3.590396, 4.204857], [3.568845, 6.70889, 13.08653], [1.778604, 8.308429, 12.506907], [1.7793, 5.920687, 11.609945], [3.568935, 7.546626, 10.804513], [7.146642, 5.177439, 10.016688], [1.756344, 6.812584, 9.162571], [3.571948, 8.412427, 8.495213], [7.146036, 5.938213, 7.619675], [2.023094, 7.879088, 6.586304], [1.570954, 5.057569, 5.646059], [7.154248, 6.934962, 5.549193], [3.574431, 1.58901, 6.725731]]}}, {"cell": "clean Σ9(221) tilt boundary", "dft_version": "0.2.0", "k_mesh": [4, 4, 2], "energy_eV": -636592.3994712739, "stress_GPa": [[0.9708, -0.0, -0.0], [-0.0, -0.3315, -0.0619], [-0.0, -0.0619, -0.0917]], "total_site_moment_bohr_magnetons": 0.0, "start_made_by": "relaxation in the learned potential PET-OMat", "start_angstrom": {"symbols": ["Cu", "Cu", "Cu", "Cu", "Cu", "Cu", "Cu", "Cu", "Cu", "Cu", "Cu", "Cu", "Cu", "Cu", "Cu", "Cu", "Cu", "Cu", "Cu", "Cu", "Cu", "Cu", "Cu", "Cu", "Cu", "Cu", "Cu", "Cu", "Cu", "Cu", "Cu", "Cu", "Cu", "Cu", "Cu", "Cu", "Cu", "Cu", "Cu", "Cu", "Cu", "Cu", "Cu", "Cu", "Cu", "Cu", "Cu", "Cu", "Cu", "Cu", "Cu", "Cu", "Cu", "Cu", "Cu", "Cu", "Cu", "Cu", "Cu", "Cu", "Cu", "Cu", "Cu", "Cu", "Cu", "Cu", "Cu", "Cu", "Cu", "Cu", "Cu", "Cu", "Cu", "Cu", "Cu", "Cu", "Cu", "Cu", "Cu", "Cu", "Cu", "Cu", "Cu", "Cu", "Cu", "Cu", "Cu", "Cu", "Cu", "Cu", "Cu", "Cu", "Cu", "Cu", "Cu", "Cu"], "cell": [[7.587539, -0.0, -0.0], [-0.0, 7.587539, -0.0], [-0.0, 2.402721, 19.598203]], "positions": [[5.68812, 9.375625, 15.15162], [6.95271, 3.921961, 15.783178], [5.68812, 6.052104, 16.300645], [6.95271, 8.132839, 16.919518], [5.68812, 2.650113, 17.546011], [6.95271, 4.77967, 18.116128], [5.68812, 6.873918, 18.711357], [6.95271, 8.972831, 19.317715], [0.629761, 1.107482, 0.306869], [1.894351, 3.206395, 0.913228], [0.629761, 5.300643, 1.508456], [1.894351, 7.430201, 2.078573], [0.629761, 1.947474, 2.705067], [1.894351, 4.02821, 3.323939], [0.629761, 6.158352, 3.841406], [1.894351, 0.704688, 4.472964], [6.95271, 7.332763, 14.467547], [6.95271, 3.095107, 13.490438], [5.68812, 5.159107, 13.942937], [0.629761, 6.926762, 12.363475], [6.95271, 8.973816, 11.868933], [0.629761, 3.618457, 11.425226], [6.95271, 5.651525, 10.679329], [0.629761, 7.741264, 10.023437], [6.95271, 2.33905, 9.601147], [0.629761, 4.428788, 8.945255], [6.95271, 6.461857, 8.199358], [0.629761, 1.106497, 7.755652], [6.95271, 3.153552, 7.26111], [1.894351, 4.921206, 5.681647], [0.629761, 6.985206, 6.134146], [0.629761, 2.74755, 5.157038], [0.629761, 9.375625, 15.15162], [1.894351, 3.921961, 15.783178], [0.629761, 6.052104, 16.300645], [1.894351, 8.132839, 16.919518], [0.629761, 2.650113, 17.546011], [1.894351, 4.77967, 18.116128], [0.629761, 6.873918, 18.711357], [1.894351, 8.972831, 19.317715], [3.15894, 1.107482, 0.306869], [4.42353, 3.206395, 0.913228], [3.15894, 5.300643, 1.508456], [4.42353, 7.430201, 2.078573], [3.15894, 1.947474, 2.705067], [4.42353, 4.02821, 3.323939], [3.15894, 6.158352, 3.841406], [4.42353, 0.704688, 4.472964], [1.894351, 7.332763, 14.467547], [1.894351, 3.095107, 13.490438], [0.629761, 5.159107, 13.942937], [3.15894, 6.926762, 12.363475], [1.894351, 8.973816, 11.868933], [3.15894, 3.618457, 11.425226], [1.894351, 5.651525, 10.679329], [3.15894, 7.741264, 10.023437], [1.894351, 2.33905, 9.601147], [3.15894, 4.428788, 8.945255], [1.894351, 6.461857, 8.199358], [3.15894, 1.106497, 7.755652], [1.894351, 3.153552, 7.26111], [4.42353, 4.921206, 5.681647], [3.15894, 6.985206, 6.134146], [3.15894, 2.74755, 5.157038], [3.15894, 9.375625, 15.15162], [4.42353, 3.921961, 15.783178], [3.15894, 6.052104, 16.300645], [4.42353, 8.132839, 16.919518], [3.15894, 2.650113, 17.546011], [4.42353, 4.77967, 18.116128], [3.15894, 6.873918, 18.711357], [4.42353, 8.972831, 19.317715], [5.68812, 1.107482, 0.306869], [6.95271, 3.206395, 0.913228], [5.68812, 5.300643, 1.508456], [6.95271, 7.430201, 2.078573], [5.68812, 1.947474, 2.705067], [6.95271, 4.02821, 3.323939], [5.68812, 6.158352, 3.841406], [6.95271, 0.704688, 4.472964], [4.42353, 7.332763, 14.467547], [4.42353, 3.095107, 13.490438], [3.15894, 5.159107, 13.942937], [5.68812, 6.926762, 12.363475], [4.42353, 8.973816, 11.868933], [5.68812, 3.618457, 11.425226], [4.42353, 5.651525, 10.679329], [5.68812, 7.741264, 10.023437], [4.42353, 2.33905, 9.601147], [5.68812, 4.428788, 8.945255], [4.42353, 6.461857, 8.199358], [5.68812, 1.106497, 7.755652], [4.42353, 3.153552, 7.26111], [6.95271, 4.921206, 5.681647], [5.68812, 6.985206, 6.134146], [5.68812, 2.74755, 5.157038]]}, "relaxed_by_dft_angstrom": {"symbols": ["Cu", "Cu", "Cu", "Cu", "Cu", "Cu", "Cu", "Cu", "Cu", "Cu", "Cu", "Cu", "Cu", "Cu", "Cu", "Cu", "Cu", "Cu", "Cu", "Cu", "Cu", "Cu", "Cu", "Cu", "Cu", "Cu", "Cu", "Cu", "Cu", "Cu", "Cu", "Cu", "Cu", "Cu", "Cu", "Cu", "Cu", "Cu", "Cu", "Cu", "Cu", "Cu", "Cu", "Cu", "Cu", "Cu", "Cu", "Cu", "Cu", "Cu", "Cu", "Cu", "Cu", "Cu", "Cu", "Cu", "Cu", "Cu", "Cu", "Cu", "Cu", "Cu", "Cu", "Cu", "Cu", "Cu", "Cu", "Cu", "Cu", "Cu", "Cu", "Cu", "Cu", "Cu", "Cu", "Cu", "Cu", "Cu", "Cu", "Cu", "Cu", "Cu", "Cu", "Cu", "Cu", "Cu", "Cu", "Cu", "Cu", "Cu", "Cu", "Cu", "Cu", "Cu", "Cu", "Cu"], "cell": [[7.587539, 0.0, 0.0], [0.0, 7.587539, 0.0], [0.0, 2.402721, 19.598203]], "positions": [[5.68812, 9.375625, 15.15162], [6.95271, 3.921961, 15.783178], [5.68812, 6.052104, 16.300645], [6.95271, 8.132839, 16.919518], [5.68812, 2.650113, 17.546011], [6.95271, 4.77967, 18.116128], [5.68812, 6.873918, 18.711357], [6.95271, 8.972831, 19.317715], [0.629761, 1.107482, 0.306869], [1.894351, 3.206395, 0.913228], [0.629761, 5.300643, 1.508456], [1.894351, 7.430201, 2.078573], [0.629761, 1.947474, 2.705067], [1.894351, 4.02821, 3.323939], [0.629761, 6.158352, 3.841406], [1.894351, 0.704688, 4.472964], [6.95271, 7.332763, 14.467547], [6.95271, 3.095107, 13.490438], [5.68812, 5.159107, 13.942937], [0.629761, 6.926762, 12.363475], [6.95271, 8.973816, 11.868933], [0.629761, 3.618457, 11.425226], [6.95271, 5.651525, 10.679329], [0.629761, 7.741264, 10.023437], [6.95271, 2.33905, 9.601147], [0.629761, 4.428788, 8.945255], [6.95271, 6.461857, 8.199358], [0.629761, 1.106497, 7.755652], [6.95271, 3.153552, 7.26111], [1.894351, 4.921206, 5.681647], [0.629761, 6.985206, 6.134146], [0.629761, 2.74755, 5.157038], [0.629761, 9.375625, 15.15162], [1.894351, 3.921961, 15.783178], [0.629761, 6.052104, 16.300645], [1.894351, 8.132839, 16.919518], [0.629761, 2.650113, 17.546011], [1.894351, 4.77967, 18.116128], [0.629761, 6.873918, 18.711357], [1.894351, 8.972831, 19.317715], [3.15894, 1.107482, 0.306869], [4.42353, 3.206395, 0.913228], [3.15894, 5.300643, 1.508456], [4.42353, 7.430201, 2.078573], [3.15894, 1.947474, 2.705067], [4.42353, 4.02821, 3.323939], [3.15894, 6.158352, 3.841406], [4.42353, 0.704688, 4.472964], [1.894351, 7.332763, 14.467547], [1.894351, 3.095107, 13.490438], [0.629761, 5.159107, 13.942937], [3.15894, 6.926762, 12.363475], [1.894351, 8.973816, 11.868933], [3.15894, 3.618457, 11.425226], [1.894351, 5.651525, 10.679329], [3.15894, 7.741264, 10.023437], [1.894351, 2.33905, 9.601147], [3.15894, 4.428788, 8.945255], [1.894351, 6.461857, 8.199358], [3.15894, 1.106497, 7.755652], [1.894351, 3.153552, 7.26111], [4.42353, 4.921206, 5.681647], [3.15894, 6.985206, 6.134146], [3.15894, 2.74755, 5.157038], [3.15894, 9.375625, 15.15162], [4.42353, 3.921961, 15.783178], [3.15894, 6.052104, 16.300645], [4.42353, 8.132839, 16.919518], [3.15894, 2.650113, 17.546011], [4.42353, 4.77967, 18.116128], [3.15894, 6.873918, 18.711357], [4.42353, 8.972831, 19.317715], [5.68812, 1.107482, 0.306869], [6.95271, 3.206395, 0.913228], [5.68812, 5.300643, 1.508456], [6.95271, 7.430201, 2.078573], [5.68812, 1.947474, 2.705067], [6.95271, 4.02821, 3.323939], [5.68812, 6.158352, 3.841406], [6.95271, 0.704688, 4.472964], [4.42353, 7.332763, 14.467547], [4.42353, 3.095107, 13.490438], [3.15894, 5.159107, 13.942937], [5.68812, 6.926762, 12.363475], [4.42353, 8.973816, 11.868933], [5.68812, 3.618457, 11.425226], [4.42353, 5.651525, 10.679329], [5.68812, 7.741264, 10.023437], [4.42353, 2.33905, 9.601147], [5.68812, 4.428788, 8.945255], [4.42353, 6.461857, 8.199358], [5.68812, 1.106497, 7.755652], [4.42353, 3.153552, 7.26111], [6.95271, 4.921206, 5.681647], [5.68812, 6.985206, 6.134146], [5.68812, 2.74755, 5.157038]]}}, {"cell": "Σ9(221) tilt boundary with one B", "site": "interstitial, with like sites only 2.52 Å apart, 8 neighbours at 2.03–2.20 Å and the next at 3.11", "energy_from_the_grain_eV": -1.418, "k_mesh": [4, 4, 2], "energy_eV": -636748.697217645, "stress_GPa": [[0.532, -0.0, -0.0], [-0.0, -0.6917, -0.0738], [-0.0, -0.0738, -1.143]], "total_site_moment_bohr_magnetons": 0.0, "start_made_by": "relaxation in the learned potential PET-OMat", "start_angstrom": {"symbols": ["Cu", "Cu", "Cu", "Cu", "Cu", "Cu", "Cu", "Cu", "Cu", "Cu", "Cu", "Cu", "Cu", "Cu", "Cu", "Cu", "Cu", "Cu", "Cu", "Cu", "Cu", "Cu", "Cu", "Cu", "Cu", "Cu", "Cu", "Cu", "Cu", "Cu", "Cu", "Cu", "Cu", "Cu", "Cu", "Cu", "Cu", "Cu", "Cu", "Cu", "Cu", "Cu", "Cu", "Cu", "Cu", "Cu", "Cu", "Cu", "Cu", "Cu", "Cu", "Cu", "Cu", "Cu", "Cu", "Cu", "Cu", "Cu", "Cu", "Cu", "Cu", "Cu", "Cu", "Cu", "Cu", "Cu", "Cu", "Cu", "Cu", "Cu", "Cu", "Cu", "Cu", "Cu", "Cu", "Cu", "Cu", "Cu", "Cu", "Cu", "Cu", "Cu", "Cu", "Cu", "Cu", "Cu", "Cu", "Cu", "Cu", "Cu", "Cu", "Cu", "Cu", "Cu", "Cu", "Cu", "B"], "cell": [[7.587539, 0.0, 0.0], [0.0, 7.587539, 0.0], [0.0, 2.402721, 19.598203]], "positions": [[5.699818, 9.357184, 15.167725], [6.961903, 3.914737, 15.777631], [5.697116, 6.027164, 16.311326], [6.961903, 8.1137, 16.937938], [5.697868, 2.639423, 17.543087], [6.961903, 4.764283, 18.119008], [5.697081, 6.854492, 18.717608], [6.961903, 8.959984, 19.31422], [0.638819, 1.096734, 0.300296], [1.904014, 3.184436, 0.906724], [0.637208, 5.285079, 1.500947], [1.900396, 7.424077, 2.062518], [0.638256, 1.931118, 2.708763], [1.899782, 3.998693, 3.295223], [0.633165, 6.160176, 3.81287], [1.907922, 0.691635, 4.47483], [6.961903, 7.305164, 14.521078], [6.961903, 3.07384, 13.50424], [5.696612, 5.15275, 13.912815], [0.632535, 7.012585, 12.419943], [6.961903, 9.011232, 11.827078], [0.640294, 3.63067, 11.450302], [6.961903, 5.702833, 10.771609], [0.644894, 7.752425, 10.01242], [6.961903, 2.351427, 9.584697], [0.619031, 4.470814, 9.050638], [6.961903, 6.503656, 8.222869], [0.656104, 1.158986, 7.716764], [6.961903, 3.226008, 7.297601], [1.872664, 4.91637, 5.57564], [0.621986, 6.990189, 6.13141], [0.637317, 2.712807, 5.199879], [0.636449, 9.357184, 15.167725], [1.903148, 3.91429, 15.779837], [0.639152, 6.027164, 16.311326], [1.902996, 8.11484, 16.933121], [0.638399, 2.639423, 17.543087], [1.904123, 4.762477, 18.115257], [0.639187, 6.854492, 18.717608], [1.902143, 8.959424, 19.311909], [3.168134, 1.092649, 0.300921], [4.432254, 3.184436, 0.906724], [3.168134, 5.284216, 1.489576], [4.435871, 7.424077, 2.062518], [3.168134, 1.9287, 2.706592], [4.436485, 3.998693, 3.295223], [3.168134, 6.159043, 3.791585], [4.428346, 0.691635, 4.47483], [1.902957, 7.306811, 14.51533], [1.899512, 3.071683, 13.513053], [0.639655, 5.15275, 13.912815], [3.168134, 7.008202, 12.420247], [1.90418, 9.005632, 11.843433], [3.168134, 3.630399, 11.472707], [1.895401, 5.696708, 10.798266], [3.168134, 7.753007, 10.01365], [1.900428, 2.339652, 9.595225], [3.168134, 4.452859, 9.125773], [1.893077, 6.457538, 8.210108], [3.168134, 1.163963, 7.699176], [1.900458, 3.29147, 7.312581], [4.463603, 4.91637, 5.57564], [3.168134, 6.951707, 6.129593], [3.168134, 2.70738, 5.190722], [3.168134, 9.357228, 15.166072], [4.433119, 3.91429, 15.779837], [3.168134, 6.028357, 16.309537], [4.433272, 8.11484, 16.933121], [3.168134, 2.638142, 17.543139], [4.432144, 4.762477, 18.115257], [3.168134, 6.85511, 18.712786], [4.434124, 8.959424, 19.311909], [5.697448, 1.096734, 0.300296], [6.961903, 3.189995, 0.919819], [5.699059, 5.285079, 1.500947], [6.961903, 7.424576, 2.060621], [5.698011, 1.931118, 2.708763], [6.961903, 4.005273, 3.334203], [5.703102, 6.160176, 3.81287], [6.961903, 0.693359, 4.458386], [4.433311, 7.306811, 14.51533], [4.436755, 3.071683, 13.513053], [3.168134, 5.150335, 13.916176], [5.703732, 7.012585, 12.419943], [4.432087, 9.005632, 11.843433], [5.695973, 3.63067, 11.450302], [4.440867, 5.696708, 10.798266], [5.691374, 7.752425, 10.01242], [4.435839, 2.339652, 9.595225], [5.717236, 4.470814, 9.050638], [4.44319, 6.457538, 8.210108], [5.680163, 1.158986, 7.716764], [4.435809, 3.29147, 7.312581], [6.961903, 4.916694, 5.642083], [5.714281, 6.990189, 6.13141], [5.69895, 2.712807, 5.199879], [3.168134, 5.070721, 7.189398]]}, "relaxed_by_dft_angstrom": {"symbols": ["Cu", "Cu", "Cu", "Cu", "Cu", "Cu", "Cu", "Cu", "Cu", "Cu", "Cu", "Cu", "Cu", "Cu", "Cu", "Cu", "Cu", "Cu", "Cu", "Cu", "Cu", "Cu", "Cu", "Cu", "Cu", "Cu", "Cu", "Cu", "Cu", "Cu", "Cu", "Cu", "Cu", "Cu", "Cu", "Cu", "Cu", "Cu", "Cu", "Cu", "Cu", "Cu", "Cu", "Cu", "Cu", "Cu", "Cu", "Cu", "Cu", "Cu", "Cu", "Cu", "Cu", "Cu", "Cu", "Cu", "Cu", "Cu", "Cu", "Cu", "Cu", "Cu", "Cu", "Cu", "Cu", "Cu", "Cu", "Cu", "Cu", "Cu", "Cu", "Cu", "Cu", "Cu", "Cu", "Cu", "Cu", "Cu", "Cu", "Cu", "Cu", "Cu", "Cu", "Cu", "Cu", "Cu", "Cu", "Cu", "Cu", "Cu", "Cu", "Cu", "Cu", "Cu", "Cu", "Cu", "B"], "cell": [[7.587539, 0.0, 0.0], [0.0, 7.587539, 0.0], [0.0, 2.402721, 19.598203]], "positions": [[5.701078, 9.363618, 15.166198], [6.961903, 3.918044, 15.777198], [5.698153, 6.029164, 16.314412], [6.961903, 8.116965, 16.936802], [5.697402, 2.639363, 17.540128], [6.961903, 4.763027, 18.122527], [5.697286, 6.853878, 18.715227], [6.961903, 8.959716, 19.313339], [0.639686, 1.092721, 0.299648], [1.903709, 3.180102, 0.907441], [0.636764, 5.280824, 1.497168], [1.900206, 7.420908, 2.064504], [0.637914, 1.924542, 2.70892], [1.900526, 3.997527, 3.290353], [0.633478, 6.158605, 3.813262], [1.905374, 0.683097, 4.476596], [6.961903, 7.306734, 14.52339], [6.961903, 3.087945, 13.500238], [5.696402, 5.162248, 13.92782], [0.630398, 7.008362, 12.412446], [6.961903, 9.019283, 11.829555], [0.639898, 3.636928, 11.43792], [6.961903, 5.708497, 10.74702], [0.645788, 7.769468, 10.023681], [6.961903, 2.357798, 9.583726], [0.618955, 4.469028, 9.034227], [6.961903, 6.518318, 8.24353], [0.657867, 1.150077, 7.727786], [6.961903, 3.20894, 7.288], [1.875897, 4.90742, 5.566062], [0.621378, 6.97566, 6.141067], [0.638003, 2.715572, 5.183896], [0.63519, 9.363618, 15.166198], [1.902355, 3.915649, 15.780467], [0.638115, 6.029164, 16.314412], [1.903051, 8.118275, 16.929396], [0.638866, 2.639363, 17.540128], [1.903835, 4.763064, 18.115608], [0.638981, 6.853878, 18.715227], [1.901504, 8.958282, 19.311993], [3.168134, 1.08836, 0.299089], [4.432559, 3.180102, 0.907441], [3.168134, 5.282242, 1.4883], [4.436061, 7.420908, 2.064504], [3.168134, 1.92176, 2.706471], [4.435741, 3.997527, 3.290353], [3.168134, 6.160462, 3.793876], [4.430893, 0.683097, 4.476596], [1.902134, 7.309019, 14.51579], [1.896771, 3.084657, 13.511166], [0.639865, 5.162248, 13.92782], [3.168134, 6.99951, 12.416983], [1.905627, 9.010067, 11.85316], [3.168134, 3.638092, 11.473547], [1.894398, 5.701549, 10.781295], [3.168134, 7.764019, 10.030985], [1.899684, 2.343986, 9.600579], [3.168134, 4.443078, 9.126991], [1.89855, 6.469242, 8.233267], [3.168134, 1.1563, 7.723431], [1.904182, 3.273297, 7.305628], [4.460371, 4.90742, 5.566062], [3.168134, 6.95184, 6.136775], [3.168134, 2.704, 5.174293], [3.168134, 9.364811, 15.164253], [4.433912, 3.915649, 15.780467], [3.168134, 6.031199, 16.311518], [4.433216, 8.118275, 16.929396], [3.168134, 2.638226, 17.541088], [4.432432, 4.763064, 18.115608], [3.168134, 6.855138, 18.7119], [4.434763, 8.958282, 19.311993], [5.696581, 1.092721, 0.299648], [6.961903, 3.18564, 0.921019], [5.699504, 5.280824, 1.497168], [6.961903, 7.420541, 2.061507], [5.698353, 1.924542, 2.70892], [6.961903, 4.004969, 3.327487], [5.70279, 6.158605, 3.813262], [6.961903, 0.685192, 4.463294], [4.434133, 7.309019, 14.51579], [4.439496, 3.084657, 13.511166], [3.168134, 5.156868, 13.933277], [5.705869, 7.008362, 12.412446], [4.430641, 9.010067, 11.85316], [5.696369, 3.636928, 11.43792], [4.441869, 5.701549, 10.781295], [5.690479, 7.769468, 10.023681], [4.436583, 2.343986, 9.600579], [5.717312, 4.469028, 9.034227], [4.437717, 6.469242, 8.233267], [5.6784, 1.150077, 7.727786], [4.432085, 3.273297, 7.305628], [6.961903, 4.906301, 5.632337], [5.71489, 6.97566, 6.141067], [5.698264, 2.715572, 5.183896], [3.168134, 5.069225, 7.192464]]}}, {"cell": "Σ9(221) tilt boundary with one B", "site": "interstitial, with like sites only 2.37 Å apart, 8 neighbours at 2.02–2.22 Å and the next at 3.02", "energy_from_the_grain_eV": -1.109, "k_mesh": [4, 4, 2], "energy_eV": -636748.383987308, "stress_GPa": [[0.3288, -0.0, -0.0], [-0.0, -0.7987, 1.4488], [-0.0, 1.4488, -1.2581]], "total_site_moment_bohr_magnetons": 0.0, "start_made_by": "relaxation in the learned potential PET-OMat", "start_angstrom": {"symbols": ["Cu", "Cu", "Cu", "Cu", "Cu", "Cu", "Cu", "Cu", "Cu", "Cu", "Cu", "Cu", "Cu", "Cu", "Cu", "Cu", "Cu", "Cu", "Cu", "Cu", "Cu", "Cu", "Cu", "Cu", "Cu", "Cu", "Cu", "Cu", "Cu", "Cu", "Cu", "Cu", "Cu", "Cu", "Cu", "Cu", "Cu", "Cu", "Cu", "Cu", "Cu", "Cu", "Cu", "Cu", "Cu", "Cu", "Cu", "Cu", "Cu", "Cu", "Cu", "Cu", "Cu", "Cu", "Cu", "Cu", "Cu", "Cu", "Cu", "Cu", "Cu", "Cu", "Cu", "Cu", "Cu", "Cu", "Cu", "Cu", "Cu", "Cu", "Cu", "Cu", "Cu", "Cu", "Cu", "Cu", "Cu", "Cu", "Cu", "Cu", "Cu", "Cu", "Cu", "Cu", "Cu", "Cu", "Cu", "Cu", "Cu", "Cu", "Cu", "Cu", "Cu", "Cu", "Cu", "Cu", "B"], "cell": [[7.587539, 0.0, 0.0], [0.0, 7.587539, 0.0], [0.0, 2.402721, 19.598203]], "positions": [[5.612049, 9.472124, 15.071262], [6.874166, 3.980964, 15.78515], [5.610702, 6.168909, 16.294621], [6.876797, 8.273799, 16.859587], [5.610871, 2.769152, 17.53211], [6.874056, 4.915214, 18.100668], [5.61197, 7.054546, 18.653885], [6.879499, 9.150457, 19.297289], [0.552014, 1.27146, 0.3125], [1.818618, 3.420763, 0.843408], [0.552014, 5.545908, 1.483331], [1.821657, 7.618091, 2.131823], [0.552014, 2.198438, 2.627681], [1.793832, 4.326137, 3.224705], [0.552014, 6.402996, 3.979425], [1.836751, 1.046186, 4.436425], [6.875576, 7.40782, 14.415466], [6.878269, 3.191256, 13.39688], [5.609887, 5.18814, 14.039905], [0.552014, 6.762711, 12.353942], [6.876163, 8.826959, 11.978738], [0.552014, 3.309125, 11.276706], [6.87715, 5.374973, 10.733427], [0.552014, 7.53326, 10.101507], [6.875231, 2.013066, 9.507056], [0.552014, 4.094521, 8.889311], [6.880746, 6.206232, 8.385317], [0.552014, 0.735917, 7.7289], [6.877842, 2.766309, 7.08228], [3.039598, 4.91145, 6.616054], [1.799574, 6.976343, 6.078091], [0.552014, 3.074893, 4.966812], [0.552014, 9.473988, 15.072873], [1.8174, 3.980964, 15.78515], [0.552014, 6.168672, 16.302108], [1.814769, 8.273799, 16.859587], [0.552014, 2.775089, 17.534385], [1.81751, 4.915214, 18.100668], [0.552014, 7.053872, 18.666714], [1.812067, 9.150457, 19.297289], [3.081061, 1.264541, 0.30072], [4.345783, 3.41027, 0.815903], [3.070944, 5.542093, 1.458008], [4.345783, 7.617879, 2.132504], [3.079589, 2.185988, 2.616793], [4.345783, 4.296558, 3.130654], [3.071579, 6.349813, 3.989875], [4.345783, 1.056267, 4.465764], [1.81599, 7.40782, 14.415466], [1.813297, 3.191256, 13.39688], [0.552014, 5.191148, 14.045681], [3.078521, 6.764634, 12.353255], [1.815403, 8.826959, 11.978738], [3.08071, 3.304697, 11.293827], [1.814416, 5.374973, 10.733427], [3.077959, 7.533845, 10.097568], [1.816335, 2.013066, 9.507056], [3.076871, 4.087593, 8.93804], [1.81082, 6.206232, 8.385317], [3.088862, 0.732516, 7.706138], [1.813724, 2.766309, 7.08228], [5.651968, 4.91145, 6.616054], [4.345783, 6.919371, 6.073607], [3.081618, 3.162758, 4.952576], [3.079517, 9.472124, 15.071262], [4.345783, 3.977062, 15.780349], [3.080865, 6.168909, 16.294621], [4.345783, 8.273262, 16.856511], [3.080695, 2.769152, 17.53211], [4.345783, 4.911149, 18.087068], [3.079596, 7.054546, 18.653885], [4.345783, 9.147486, 19.296241], [5.610505, 1.264541, 0.30072], [6.872948, 3.420763, 0.843408], [5.620622, 5.542093, 1.458008], [6.869909, 7.618091, 2.131823], [5.611977, 2.185988, 2.616793], [6.897734, 4.326137, 3.224705], [5.619987, 6.349813, 3.989875], [6.854815, 1.046186, 4.436425], [4.345783, 7.408768, 14.411916], [4.345783, 3.185617, 13.399193], [3.081679, 5.18814, 14.039905], [5.613046, 6.764634, 12.353255], [4.345783, 8.823092, 11.97518], [5.610856, 3.304697, 11.293827], [4.345783, 5.372743, 10.749816], [5.613607, 7.533845, 10.097568], [4.345783, 2.011821, 9.510555], [5.614695, 4.087593, 8.93804], [4.345783, 6.205286, 8.409511], [5.602704, 0.732516, 7.706138], [4.345783, 2.770388, 7.092682], [8.139553, 4.906673, 6.516869], [6.891993, 6.976343, 6.078091], [5.609949, 3.162758, 4.952576], [4.345783, 4.980633, 5.027751]]}, "relaxed_by_dft_angstrom": {"symbols": ["Cu", "Cu", "Cu", "Cu", "Cu", "Cu", "Cu", "Cu", "Cu", "Cu", "Cu", "Cu", "Cu", "Cu", "Cu", "Cu", "Cu", "Cu", "Cu", "Cu", "Cu", "Cu", "Cu", "Cu", "Cu", "Cu", "Cu", "Cu", "Cu", "Cu", "Cu", "Cu", "Cu", "Cu", "Cu", "Cu", "Cu", "Cu", "Cu", "Cu", "Cu", "Cu", "Cu", "Cu", "Cu", "Cu", "Cu", "Cu", "Cu", "Cu", "Cu", "Cu", "Cu", "Cu", "Cu", "Cu", "Cu", "Cu", "Cu", "Cu", "Cu", "Cu", "Cu", "Cu", "Cu", "Cu", "Cu", "Cu", "Cu", "Cu", "Cu", "Cu", "Cu", "Cu", "Cu", "Cu", "Cu", "Cu", "Cu", "Cu", "Cu", "Cu", "Cu", "Cu", "Cu", "Cu", "Cu", "Cu", "Cu", "Cu", "Cu", "Cu", "Cu", "Cu", "Cu", "Cu", "B"], "cell": [[7.587539, 0.0, 0.0], [0.0, 7.587539, 0.0], [0.0, 2.402721, 19.598203]], "positions": [[5.612914, 9.480957, 15.076813], [6.87393, 3.988403, 15.784673], [5.611093, 6.174689, 16.292766], [6.876529, 8.279742, 16.864037], [5.611682, 2.772855, 17.530595], [6.873764, 4.920312, 18.101072], [5.611433, 7.05632, 18.653164], [6.879772, 9.1505, 19.300802], [0.552014, 1.272678, 0.307546], [1.818923, 3.421914, 0.845931], [0.552014, 5.539632, 1.489173], [1.821791, 7.619555, 2.123087], [0.552014, 2.198175, 2.625602], [1.794562, 4.316153, 3.230366], [0.552014, 6.402735, 3.967894], [1.836889, 1.031877, 4.421458], [6.87524, 7.414412, 14.42039], [6.878886, 3.196232, 13.397134], [5.608733, 5.19381, 14.043159], [0.552014, 6.766512, 12.354863], [6.876529, 8.828622, 11.971741], [0.552014, 3.303471, 11.272019], [6.878111, 5.374303, 10.733077], [0.552014, 7.531164, 10.103493], [6.874948, 2.009728, 9.505931], [0.552014, 4.101156, 8.898453], [6.88045, 6.210535, 8.38622], [0.552014, 0.734553, 7.728247], [6.878619, 2.776305, 7.100621], [3.040958, 4.910378, 6.627798], [1.798942, 6.970121, 6.073654], [0.552014, 3.057656, 4.976], [0.552014, 9.482186, 15.080211], [1.817636, 3.988403, 15.784673], [0.552014, 6.173515, 16.302267], [1.815037, 8.279742, 16.864037], [0.552014, 2.778586, 17.532583], [1.817802, 4.920312, 18.101072], [0.552014, 7.055831, 18.668796], [1.811795, 9.1505, 19.300802], [3.082589, 1.265384, 0.295032], [4.345783, 3.40934, 0.811644], [3.071507, 5.537312, 1.459463], [4.345783, 7.614824, 2.122505], [3.07897, 2.184359, 2.613202], [4.345783, 4.280509, 3.126084], [3.07419, 6.348805, 3.976054], [4.345783, 1.043011, 4.444123], [1.816326, 7.414412, 14.42039], [1.81268, 3.196232, 13.397134], [0.552014, 5.197985, 14.047245], [3.076839, 6.765681, 12.352697], [1.815037, 8.828622, 11.971741], [3.080088, 3.299041, 11.289275], [1.813455, 5.374303, 10.733077], [3.076727, 7.532669, 10.09778], [1.816619, 2.009728, 9.505931], [3.077298, 4.092096, 8.944186], [1.811116, 6.210535, 8.38622], [3.08722, 0.731846, 7.704624], [1.812948, 2.776305, 7.100621], [5.650608, 4.910378, 6.627798], [4.345783, 6.917651, 6.070857], [3.082314, 3.143009, 4.963456], [3.078652, 9.480957, 15.076813], [4.345783, 3.981366, 15.778339], [3.080473, 6.174689, 16.292766], [4.345783, 8.278843, 16.856178], [3.079884, 2.772855, 17.530595], [4.345783, 4.915055, 18.082034], [3.080133, 7.05632, 18.653164], [4.345783, 9.146788, 19.294327], [5.608978, 1.265384, 0.295032], [6.872643, 3.421914, 0.845931], [5.62006, 5.537312, 1.459463], [6.869775, 7.619555, 2.123087], [5.612596, 2.184359, 2.613202], [6.897005, 4.316153, 3.230366], [5.617377, 6.348805, 3.976054], [6.854677, 1.031877, 4.421458], [4.345783, 7.415145, 14.41257], [4.345783, 3.18782, 13.396619], [3.082833, 5.19381, 14.043159], [5.614727, 6.765681, 12.352697], [4.345783, 8.82136, 11.967173], [5.611478, 3.299041, 11.289275], [4.345783, 5.374928, 10.746622], [5.614839, 7.532669, 10.09778], [4.345783, 2.007898, 9.511809], [5.614268, 4.092096, 8.944186], [4.345783, 6.210772, 8.409285], [5.604346, 0.731846, 7.704624], [4.345783, 2.779217, 7.114583], [8.139553, 4.903042, 6.528918], [6.892625, 6.970121, 6.073654], [5.609252, 3.143009, 4.963456], [4.345783, 4.961806, 5.02727]]}}, {"cell": "Σ9(221) tilt boundary with one B", "site": "in place of one Cu, 0.3 Å from site 1, with like sites only 2.53 Å apart, 10 neighbours at 2.04–2.56 Å and the next at 3.43", "energy_from_the_grain_eV": -0.898, "k_mesh": [4, 4, 2], "energy_eV": -630116.9192120419, "stress_GPa": [[1.6387, -0.0, -0.0], [-0.0, 0.4138, 0.1316], [-0.0, 0.1316, 1.4522]], "total_site_moment_bohr_magnetons": 0.0, "start_made_by": "relaxation in the learned potential PET-OMat", "start_angstrom": {"symbols": ["Cu", "Cu", "Cu", "Cu", "Cu", "Cu", "Cu", "Cu", "Cu", "Cu", "Cu", "Cu", "Cu", "Cu", "Cu", "Cu", "Cu", "Cu", "Cu", "Cu", "Cu", "Cu", "Cu", "Cu", "Cu", "Cu", "Cu", "Cu", "Cu", "Cu", "Cu", "Cu", "Cu", "Cu", "Cu", "Cu", "Cu", "Cu", "Cu", "Cu", "Cu", "Cu", "Cu", "Cu", "Cu", "Cu", "Cu", "Cu", "Cu", "Cu", "Cu", "Cu", "Cu", "Cu", "Cu", "Cu", "Cu", "Cu", "Cu", "Cu", "Cu", "Cu", "B", "Cu", "Cu", "Cu", "Cu", "Cu", "Cu", "Cu", "Cu", "Cu", "Cu", "Cu", "Cu", "Cu", "Cu", "Cu", "Cu", "Cu", "Cu", "Cu", "Cu", "Cu", "Cu", "Cu", "Cu", "Cu", "Cu", "Cu", "Cu", "Cu", "Cu", "Cu", "Cu", "Cu"], "cell": [[7.587539, 0.0, 0.0], [0.0, 7.587539, 0.0], [0.0, 2.402721, 19.598203]], "positions": [[5.689053, 9.381073, 15.168015], [6.953654, 3.927828, 15.797525], [5.687874, 6.067778, 16.309629], [6.953654, 8.1451, 16.936111], [5.686697, 2.667608, 17.569423], [6.953654, 4.797038, 18.137963], [5.689025, 6.893564, 18.736593], [6.953654, 8.997382, 19.339075], [0.636632, 1.130792, 0.343136], [1.898345, 3.236596, 0.951028], [0.629988, 5.332343, 1.533228], [1.90292, 7.460313, 2.156429], [0.649467, 1.966897, 2.755671], [1.894625, 4.086381, 3.358568], [0.62026, 6.185279, 3.8691], [1.939996, 0.726012, 4.63633], [6.953654, 7.340028, 14.453958], [6.953654, 3.090581, 13.488882], [5.687216, 5.153072, 13.960042], [0.635577, 6.889528, 12.344692], [6.953654, 8.948615, 11.878291], [0.636533, 3.61097, 11.414495], [6.953654, 5.624265, 10.648908], [0.637659, 7.71243, 10.012782], [6.953654, 2.329853, 9.613395], [0.639477, 4.408684, 8.903155], [6.953654, 6.440766, 8.198204], [0.634373, 1.088412, 7.792778], [6.953654, 3.112971, 7.253174], [1.919844, 4.999668, 5.809955], [0.614869, 7.01895, 6.138381], [0.636947, 2.80861, 5.154011], [0.630716, 9.381073, 15.168015], [1.898187, 3.929692, 15.792643], [0.631895, 6.067778, 16.309629], [1.895775, 8.144979, 16.940622], [0.633072, 2.667608, 17.569423], [1.897285, 4.800812, 18.139119], [0.630744, 6.893564, 18.736593], [1.897158, 8.999215, 19.357814], [3.159885, 1.13262, 0.353671], [4.421424, 3.236596, 0.951028], [3.159885, 5.35032, 1.577739], [4.41685, 7.460313, 2.156429], [3.159885, 1.97452, 2.764985], [4.425144, 4.086381, 3.358568], [3.159885, 6.216354, 4.006322], [4.379773, 0.726012, 4.63633], [1.899162, 7.343141, 14.44593], [1.897665, 3.077097, 13.484571], [0.632553, 5.153072, 13.960042], [3.159885, 6.906257, 12.305061], [1.901906, 8.956099, 11.83404], [3.159885, 3.617703, 11.407396], [1.899424, 5.651844, 10.607628], [3.159885, 7.743858, 9.869671], [1.909017, 2.311448, 9.572143], [3.159885, 4.392812, 8.912277], [1.936309, 6.424641, 8.058539], [3.159885, 0.889628, 7.098344], [1.910276, 3.07635, 7.253099], [4.399925, 4.999668, 5.809955], [3.159885, 6.713881, 6.101539], [3.159885, 2.843894, 5.143688], [3.159885, 9.381446, 15.173334], [4.421582, 3.929692, 15.792643], [3.159885, 6.068056, 16.305223], [4.423995, 8.144979, 16.940622], [3.159885, 2.668027, 17.575294], [4.422484, 4.800812, 18.139119], [3.159885, 6.89999, 18.746932], [4.422611, 8.999215, 19.357814], [5.683137, 1.130792, 0.343136], [6.953654, 3.222795, 0.947436], [5.689781, 5.332343, 1.533228], [6.953654, 7.463565, 2.105119], [5.670302, 1.966897, 2.755671], [6.953654, 4.057595, 3.342136], [5.699509, 6.185279, 3.8691], [6.953654, 0.750385, 4.495872], [4.420607, 7.343141, 14.44593], [4.422104, 3.077097, 13.484571], [3.159885, 5.161111, 13.933109], [5.684192, 6.889528, 12.344692], [4.417863, 8.956099, 11.83404], [5.683237, 3.61097, 11.414495], [4.420345, 5.651844, 10.607628], [5.68211, 7.71243, 10.012782], [4.410752, 2.311448, 9.572143], [5.680292, 4.408684, 8.903155], [4.38346, 6.424641, 8.058539], [5.685396, 1.088412, 7.792778], [4.409493, 3.07635, 7.253099], [6.953654, 4.939305, 5.730994], [5.7049, 7.01895, 6.138381], [5.682822, 2.80861, 5.154011]]}, "relaxed_by_dft_angstrom": {"symbols": ["Cu", "Cu", "Cu", "Cu", "Cu", "Cu", "Cu", "Cu", "Cu", "Cu", "Cu", "Cu", "Cu", "Cu", "Cu", "Cu", "Cu", "Cu", "Cu", "Cu", "Cu", "Cu", "Cu", "Cu", "Cu", "Cu", "Cu", "Cu", "Cu", "Cu", "Cu", "Cu", "Cu", "Cu", "Cu", "Cu", "Cu", "Cu", "Cu", "Cu", "Cu", "Cu", "Cu", "Cu", "Cu", "Cu", "Cu", "Cu", "Cu", "Cu", "Cu", "Cu", "Cu", "Cu", "Cu", "Cu", "Cu", "Cu", "Cu", "Cu", "Cu", "Cu", "B", "Cu", "Cu", "Cu", "Cu", "Cu", "Cu", "Cu", "Cu", "Cu", "Cu", "Cu", "Cu", "Cu", "Cu", "Cu", "Cu", "Cu", "Cu", "Cu", "Cu", "Cu", "Cu", "Cu", "Cu", "Cu", "Cu", "Cu", "Cu", "Cu", "Cu", "Cu", "Cu", "Cu"], "cell": [[7.587539, 0.0, 0.0], [0.0, 7.587539, 0.0], [0.0, 2.402721, 19.598203]], "positions": [[5.688899, 9.387004, 15.167396], [6.953654, 3.929268, 15.794557], [5.687028, 6.067835, 16.314796], [6.953654, 8.148845, 16.936312], [5.686662, 2.668539, 17.564938], [6.953654, 4.79676, 18.139949], [5.689769, 6.892695, 18.735245], [6.953654, 8.997887, 19.337281], [0.636927, 1.12598, 0.340491], [1.898623, 3.232982, 0.953863], [0.629448, 5.329126, 1.527996], [1.902338, 7.458787, 2.158864], [0.650834, 1.961203, 2.755426], [1.895112, 4.084633, 3.357397], [0.618106, 6.184628, 3.864598], [1.939891, 0.717299, 4.640214], [6.953654, 7.337331, 14.467591], [6.953654, 3.097377, 13.482406], [5.686925, 5.159183, 13.970152], [0.635635, 6.895875, 12.350957], [6.953654, 8.953368, 11.868318], [0.637777, 3.605536, 11.400335], [6.953654, 5.62729, 10.654116], [0.637395, 7.715134, 10.015163], [6.953654, 2.328079, 9.607641], [0.639002, 4.410352, 8.909321], [6.953654, 6.445352, 8.210917], [0.632252, 1.086757, 7.789923], [6.953654, 3.11369, 7.252452], [1.919908, 4.993044, 5.78802], [0.612052, 7.006623, 6.142815], [0.638261, 2.805116, 5.148657], [0.63087, 9.387004, 15.167396], [1.898034, 3.931328, 15.792381], [0.632741, 6.067835, 16.314796], [1.895715, 8.14915, 16.941495], [0.633107, 2.668539, 17.564938], [1.89701, 4.800632, 18.143072], [0.630001, 6.892695, 18.735245], [1.897436, 8.999788, 19.358147], [3.159885, 1.1291, 0.351608], [4.421146, 3.232982, 0.953863], [3.159885, 5.346, 1.571406], [4.417431, 7.458787, 2.158864], [3.159885, 1.967825, 2.767979], [4.424657, 4.084633, 3.357397], [3.159885, 6.213472, 3.991151], [4.379878, 0.717299, 4.640214], [1.899213, 7.341844, 14.458664], [1.897396, 3.086452, 13.48055], [0.632845, 5.159183, 13.970152], [3.159885, 6.912501, 12.308656], [1.902194, 8.961384, 11.827965], [3.159885, 3.614053, 11.395639], [1.899388, 5.655116, 10.609363], [3.159885, 7.744263, 9.876097], [1.909821, 2.306418, 9.56391], [3.159885, 4.391388, 8.921298], [1.935072, 6.424376, 8.069222], [3.159885, 0.907156, 7.136432], [1.905661, 3.084651, 7.251941], [4.399862, 4.993044, 5.78802], [3.159885, 6.731309, 6.101842], [3.159885, 2.837279, 5.143242], [3.159885, 9.3877, 15.172708], [4.421735, 3.931328, 15.792381], [3.159885, 6.068053, 16.312407], [4.424054, 8.14915, 16.941495], [3.159885, 2.668761, 17.571837], [4.422759, 4.800632, 18.143072], [3.159885, 6.899595, 18.745697], [4.422333, 8.999788, 19.358147], [5.682842, 1.12598, 0.340491], [6.953654, 3.216608, 0.949835], [5.690321, 5.329126, 1.527996], [6.953654, 7.460973, 2.104101], [5.668936, 1.961203, 2.755426], [6.953654, 4.05451, 3.335896], [5.701664, 6.184628, 3.864598], [6.953654, 0.743588, 4.494393], [4.420557, 7.341844, 14.458664], [4.422374, 3.086452, 13.48055], [3.159885, 5.168871, 13.946092], [5.684135, 6.895875, 12.350957], [4.417575, 8.961384, 11.827965], [5.681992, 3.605536, 11.400335], [4.420381, 5.655116, 10.609363], [5.682375, 7.715134, 10.015163], [4.409948, 2.306418, 9.56391], [5.680767, 4.410352, 8.909321], [4.384697, 6.424376, 8.069222], [5.687517, 1.086757, 7.789923], [4.414109, 3.084651, 7.251941], [6.953654, 4.931907, 5.712394], [5.707718, 7.006623, 6.142815], [5.681508, 2.805116, 5.148657]]}}, {"cell": "clean Σ5(100) twist boundary", "dft_version": "0.2.0", "k_mesh": [4, 4, 2], "energy_eV": -663116.5369925527, "stress_GPa": [[1.9178, -0.0, -0.0], [-0.0, 1.9178, -0.0], [-0.0, -0.0, 0.3681]], "total_site_moment_bohr_magnetons": 0.0, "start_made_by": "relaxation in the learned potential PET-OMat", "start_angstrom": {"symbols": ["Cu", "Cu", "Cu", "Cu", "Cu", "Cu", "Cu", "Cu", "Cu", "Cu", "Cu", "Cu", "Cu", "Cu", "Cu", "Cu", "Cu", "Cu", "Cu", "Cu", "Cu", "Cu", "Cu", "Cu", "Cu", "Cu", "Cu", "Cu", "Cu", "Cu", "Cu", "Cu", "Cu", "Cu", "Cu", "Cu", "Cu", "Cu", "Cu", "Cu", "Cu", "Cu", "Cu", "Cu", "Cu", "Cu", "Cu", "Cu", "Cu", "Cu", "Cu", "Cu", "Cu", "Cu", "Cu", "Cu", "Cu", "Cu", "Cu", "Cu", "Cu", "Cu", "Cu", "Cu", "Cu", "Cu", "Cu", "Cu", "Cu", "Cu", "Cu", "Cu", "Cu", "Cu", "Cu", "Cu", "Cu", "Cu", "Cu", "Cu", "Cu", "Cu", "Cu", "Cu", "Cu", "Cu", "Cu", "Cu", "Cu", "Cu", "Cu", "Cu", "Cu", "Cu", "Cu", "Cu", "Cu", "Cu", "Cu", "Cu"], "cell": [[7.587539, -2.52918, 0.0], [2.52918, 7.587539, 0.0], [0.0, 0.0, 18.470154]], "positions": [[7.261656, 2.404228, 14.941692], [2.287667, 2.34322, 14.941692], [2.275986, 4.945088, 14.718425], [9.851844, 5.017777, 14.941692], [7.407034, -0.10159, 14.941692], [8.618643, 3.662441, 16.676034], [3.520868, 3.698556, 16.676034], [6.051698, 1.131611, 16.676034], [1.011396, 1.151319, 16.74681], [8.616992, 1.171027, 16.676034], [9.851674, 4.936952, 0.010568], [7.326209, -0.10142, 0.010568], [7.342481, 2.404058, 0.010568], [2.287837, 2.424045, 0.010568], [2.275986, 4.945088, 0.010568], [1.011396, 1.151319, 1.74448], [8.616992, 1.171027, 1.815255], [8.618643, 3.662441, 1.815255], [3.520868, 3.698556, 1.815255], [6.051698, 1.131611, 1.815255], [2.287667, 2.34322, 3.549598], [2.275986, 4.945088, 3.772865], [4.793484, 2.488598, 3.549598], [7.407034, -0.10159, 3.549598], [7.261656, 2.404228, 3.549598], [8.144241, 2.110033, 12.784675], [2.581862, 3.225805, 12.784675], [9.557648, 4.135192, 12.784675], [6.524449, 0.192605, 12.784675], [1.011396, 1.151319, 13.007942], [2.275986, 4.945088, 10.979556], [4.32593, 3.430202, 11.050332], [6.320052, 1.936674, 11.050332], [8.348638, 0.365964, 11.050332], [7.81358, 3.930795, 11.050332], [6.58921, 0.144246, 9.245645], [1.011396, 1.151319, 9.245645], [8.07948, 2.158392, 9.245645], [2.533503, 3.161043, 9.245645], [9.606008, 4.199954, 9.245645], [8.348638, 0.365964, 7.440958], [2.755221, 1.401616, 7.440958], [2.275986, 4.945088, 7.511734], [4.32593, 3.430202, 7.440958], [6.320052, 1.936674, 7.440958], [2.581862, 3.225805, 5.706615], [9.557648, 4.135192, 5.706615], [6.524449, 0.192605, 5.706615], [1.011396, 1.151319, 5.483348], [8.144241, 2.110033, 5.706615], [2.203297, -0.124952, 14.941692], [7.346026, 4.872399, 14.941692], [4.805165, -0.113271, 14.718425], [4.793484, 2.488598, 14.941692], [4.877854, 4.956769, 14.941692], [3.560284, 1.133261, 16.676034], [6.050047, -1.359803, 16.676034], [3.522518, 6.18997, 16.676034], [6.069755, 3.680498, 16.74681], [6.087813, 6.229386, 16.676034], [4.793315, 2.407773, 0.010568], [4.797029, 4.956939, 0.010568], [2.284122, -0.125121, 0.010568], [7.346196, 4.953224, 0.010568], [4.805165, -0.113271, 0.010568], [6.069755, 3.680498, 1.74448], [6.087813, 6.229386, 1.815255], [3.560284, 1.133261, 1.815255], [6.050047, -1.359803, 1.815255], [3.522518, 6.18997, 1.815255], [7.346026, 4.872399, 3.549598], [4.805165, -0.113271, 3.772865], [9.851844, 5.017777, 3.549598], [4.877854, 4.956769, 3.549598], [2.203297, -0.124952, 3.549598], [3.085882, -0.419147, 12.784675], [7.640221, 5.754985, 12.784675], [4.499289, 1.606012, 12.784675], [3.995269, 5.250964, 12.784675], [6.069755, 3.680498, 13.007942], [4.805165, -0.113271, 10.979556], [6.85511, -1.628157, 11.050332], [3.790872, 6.995033, 11.050332], [5.819459, 5.424323, 11.050332], [2.755221, 1.401616, 11.050332], [4.060031, 5.202605, 9.245645], [6.069755, 3.680498, 9.245645], [3.021121, -0.370788, 9.245645], [7.591862, 5.690223, 9.245645], [4.547649, 1.670774, 9.245645], [5.819459, 5.424323, 7.440958], [7.81358, 3.930795, 7.440958], [4.805165, -0.113271, 7.511734], [6.85511, -1.628157, 7.440958], [3.790872, 6.995033, 7.440958], [7.640221, 5.754985, 5.706615], [4.499289, 1.606012, 5.706615], [3.995269, 5.250964, 5.706615], [6.069755, 3.680498, 5.483348], [3.085882, -0.419147, 5.706615]]}, "relaxed_by_dft_angstrom": {"symbols": ["Cu", "Cu", "Cu", "Cu", "Cu", "Cu", "Cu", "Cu", "Cu", "Cu", "Cu", "Cu", "Cu", "Cu", "Cu", "Cu", "Cu", "Cu", "Cu", "Cu", "Cu", "Cu", "Cu", "Cu", "Cu", "Cu", "Cu", "Cu", "Cu", "Cu", "Cu", "Cu", "Cu", "Cu", "Cu", "Cu", "Cu", "Cu", "Cu", "Cu", "Cu", "Cu", "Cu", "Cu", "Cu", "Cu", "Cu", "Cu", "Cu", "Cu", "Cu", "Cu", "Cu", "Cu", "Cu", "Cu", "Cu", "Cu", "Cu", "Cu", "Cu", "Cu", "Cu", "Cu", "Cu", "Cu", "Cu", "Cu", "Cu", "Cu", "Cu", "Cu", "Cu", "Cu", "Cu", "Cu", "Cu", "Cu", "Cu", "Cu", "Cu", "Cu", "Cu", "Cu", "Cu", "Cu", "Cu", "Cu", "Cu", "Cu", "Cu", "Cu", "Cu", "Cu", "Cu", "Cu", "Cu", "Cu", "Cu", "Cu"], "cell": [[7.587539, -2.52918, 0.0], [2.52918, 7.587539, 0.0], [0.0, 0.0, 18.470154]], "positions": [[7.261656, 2.404228, 14.941692], [2.287667, 2.34322, 14.941692], [2.275986, 4.945088, 14.718425], [9.851844, 5.017777, 14.941692], [7.407034, -0.10159, 14.941692], [8.618643, 3.662441, 16.676035], [3.520868, 3.698556, 16.676035], [6.051698, 1.131611, 16.676035], [1.011396, 1.151319, 16.74681], [8.616992, 1.171027, 16.676035], [9.851674, 4.936952, 0.010568], [7.326209, -0.10142, 0.010568], [7.342481, 2.404058, 0.010568], [2.287836, 2.424045, 0.010568], [2.275986, 4.945088, 0.010568], [1.011396, 1.151319, 1.744479], [8.616992, 1.171027, 1.815255], [8.618643, 3.662441, 1.815255], [3.520868, 3.698556, 1.815255], [6.051698, 1.131611, 1.815255], [2.287667, 2.34322, 3.549598], [2.275986, 4.945088, 3.772865], [4.793484, 2.488598, 3.549598], [7.407034, -0.10159, 3.549598], [7.261656, 2.404228, 3.549598], [8.144241, 2.110032, 12.784675], [2.581862, 3.225805, 12.784675], [9.557649, 4.135192, 12.784675], [6.524449, 0.192605, 12.784675], [1.011396, 1.151319, 13.007942], [2.275986, 4.945088, 10.979556], [4.32593, 3.430202, 11.050332], [6.320052, 1.936674, 11.050332], [8.348638, 0.365964, 11.050332], [7.81358, 3.930795, 11.050332], [6.58921, 0.144246, 9.245645], [1.011396, 1.151319, 9.245645], [8.07948, 2.158392, 9.245645], [2.533503, 3.161043, 9.245645], [9.606008, 4.199954, 9.245645], [8.348638, 0.365964, 7.440958], [2.755221, 1.401616, 7.440958], [2.275986, 4.945088, 7.511733], [4.32593, 3.430202, 7.440958], [6.320052, 1.936674, 7.440958], [2.581862, 3.225805, 5.706615], [9.557649, 4.135192, 5.706615], [6.524449, 0.192605, 5.706615], [1.011396, 1.151319, 5.483348], [8.144241, 2.110032, 5.706615], [2.203297, -0.124952, 14.941692], [7.346026, 4.872399, 14.941692], [4.805165, -0.113271, 14.718425], [4.793484, 2.488598, 14.941692], [4.877854, 4.956769, 14.941692], [3.560283, 1.133261, 16.676035], [6.050047, -1.359803, 16.676035], [3.522518, 6.18997, 16.676035], [6.069755, 3.680498, 16.74681], [6.087813, 6.229386, 16.676035], [4.793315, 2.407773, 0.010568], [4.797029, 4.956939, 0.010568], [2.284122, -0.125122, 0.010568], [7.346196, 4.953224, 0.010568], [4.805165, -0.113271, 0.010568], [6.069755, 3.680498, 1.744479], [6.087813, 6.229386, 1.815255], [3.560283, 1.133261, 1.815255], [6.050047, -1.359803, 1.815255], [3.522518, 6.18997, 1.815255], [7.346026, 4.872399, 3.549598], [4.805165, -0.113271, 3.772865], [9.851844, 5.017777, 3.549598], [4.877854, 4.956769, 3.549598], [2.203297, -0.124952, 3.549598], [3.085882, -0.419147, 12.784675], [7.640221, 5.754985, 12.784675], [4.499289, 1.606012, 12.784675], [3.995269, 5.250964, 12.784675], [6.069755, 3.680498, 13.007942], [4.805165, -0.113271, 10.979556], [6.85511, -1.628158, 11.050332], [3.790872, 6.995033, 11.050332], [5.819459, 5.424323, 11.050332], [2.755221, 1.401616, 11.050332], [4.060031, 5.202605, 9.245645], [6.069755, 3.680498, 9.245645], [3.02112, -0.370788, 9.245645], [7.591862, 5.690223, 9.245645], [4.547648, 1.670774, 9.245645], [5.819459, 5.424323, 7.440958], [7.81358, 3.930795, 7.440958], [4.805165, -0.113271, 7.511733], [6.85511, -1.628158, 7.440958], [3.790872, 6.995033, 7.440958], [7.640221, 5.754985, 5.706615], [4.499289, 1.606012, 5.706615], [3.995269, 5.250964, 5.706615], [6.069755, 3.680498, 5.483348], [3.085882, -0.419147, 5.706615]]}}, {"cell": "Σ5(100) twist boundary with one B", "site": "interstitial, with like sites only 2.43 Å apart, 8 neighbours at 2.06–2.20 Å and the next at 2.80", "energy_from_the_grain_eV": -1.679, "k_mesh": [4, 4, 2], "energy_eV": -663273.11112848, "stress_GPa": [[1.3552, -0.0064, 0.2243], [-0.0064, 1.338, 0.6729], [0.2243, 0.6729, -0.1349]], "total_site_moment_bohr_magnetons": 0.0, "start_made_by": "relaxation in the learned potential PET-OMat", "start_angstrom": {"symbols": ["Cu", "Cu", "Cu", "Cu", "Cu", "Cu", "Cu", "Cu", "Cu", "Cu", "Cu", "Cu", "Cu", "Cu", "Cu", "Cu", "Cu", "Cu", "Cu", "Cu", "Cu", "Cu", "Cu", "Cu", "Cu", "Cu", "Cu", "Cu", "Cu", "Cu", "Cu", "Cu", "Cu", "Cu", "Cu", "Cu", "Cu", "Cu", "Cu", "Cu", "Cu", "Cu", "Cu", "Cu", "Cu", "Cu", "Cu", "Cu", "Cu", "Cu", "Cu", "Cu", "Cu", "Cu", "Cu", "Cu", "Cu", "Cu", "Cu", "Cu", "Cu", "Cu", "Cu", "Cu", "Cu", "Cu", "Cu", "Cu", "Cu", "Cu", "Cu", "Cu", "Cu", "Cu", "Cu", "Cu", "Cu", "Cu", "Cu", "Cu", "Cu", "Cu", "Cu", "Cu", "Cu", "Cu", "Cu", "Cu", "Cu", "Cu", "Cu", "Cu", "Cu", "Cu", "Cu", "Cu", "Cu", "Cu", "Cu", "Cu", "B"], "cell": [[7.587539, -2.52918, 0.0], [2.52918, 7.587539, 0.0], [0.0, 0.0, 18.470154]], "positions": [[7.164234, 2.167604, 14.868934], [2.237652, 2.204125, 14.888008], [2.170334, 4.853095, 14.753195], [9.801696, 4.836098, 14.981577], [7.314284, -0.324429, 14.945903], [8.530809, 3.479794, 16.674766], [3.425317, 3.502867, 16.704141], [5.990213, 0.943165, 16.688449], [0.971299, 0.978237, 16.720373], [8.536374, 0.993321, 16.654498], [9.788768, 4.773543, 0.008086], [7.272161, -0.274083, 0.006741], [7.279259, 2.228741, 0.010212], [2.20904, 2.251811, 0.01396], [2.196975, 4.774787, 0.010898], [0.966322, 0.991845, 1.747853], [8.552153, 1.015082, 1.832805], [8.540418, 3.504779, 1.810855], [3.450769, 3.538702, 1.79092], [5.994207, 0.974482, 1.790303], [2.247951, 2.220096, 3.573295], [2.224305, 4.877111, 3.732834], [4.740224, 2.339098, 3.494479], [7.32756, -0.288144, 3.519833], [7.183161, 2.225191, 3.586473], [8.205762, 2.350005, 12.750265], [2.627325, 3.373142, 12.808159], [9.628556, 4.316675, 12.71459], [6.590502, 0.446408, 12.827234], [0.984087, 1.294356, 12.942973], [2.349774, 5.113664, 10.975794], [4.36535, 3.640972, 11.01797], [6.385949, 2.130373, 11.007719], [8.392784, 0.56255, 11.04167], [7.874068, 4.123381, 10.999537], [6.645839, 0.328484, 9.215801], [1.052385, 1.341018, 9.215116], [8.141856, 2.335002, 9.219273], [2.575823, 3.352159, 9.212054], [9.655746, 4.374476, 9.217928], [8.39235, 0.535675, 7.393208], [2.797072, 1.577609, 7.435093], [2.337628, 5.105763, 7.47816], [4.36294, 3.613366, 7.413593], [6.370354, 2.102923, 7.43571], [2.625981, 3.354185, 5.652718], [9.605575, 4.293714, 5.731206], [6.571092, 0.388983, 5.639541], [1.012854, 1.242761, 5.49318], [8.194612, 2.313012, 5.70618], [2.122602, -0.352235, 14.859837], [7.330416, 4.686807, 14.900647], [4.735722, -0.239411, 14.749368], [4.720361, 2.252401, 14.9947], [4.711535, 4.663868, 14.985948], [3.467374, 0.947045, 16.678198], [5.984903, -1.544114, 16.69663], [3.45056, 6.017969, 16.698164], [6.018409, 3.481914, 16.737175], [6.011221, 6.033558, 16.653957], [4.725526, 2.234604, 0.009131], [4.737948, 4.780438, -0.000342], [2.220606, -0.298582, 0.003847], [7.273909, 4.781848, 0.002049], [4.728142, -0.287901, 0.002028], [6.024943, 3.523043, 1.741847], [6.021533, 6.070421, 1.823196], [3.48201, 0.970576, 1.81242], [5.978136, -1.517663, 1.790491], [3.46676, 6.03368, 1.789164], [7.304471, 4.752346, 3.571377], [4.751972, -0.182672, 3.733283], [9.797089, 4.868255, 3.494807], [4.799326, 4.769578, 3.517478], [2.125782, -0.307995, 3.587957], [3.130585, -0.078983, 12.71022], [7.741106, 5.918876, 12.795521], [4.584526, 1.844895, 12.701468], [4.069101, 5.48726, 12.836331], [6.091902, 3.829127, 12.946799], [4.885256, 0.082456, 10.958992], [6.896448, -1.423289, 11.021401], [3.838524, 7.181861, 10.998003], [5.877699, 5.632992, 11.042211], [2.798211, 1.621549, 10.992026], [4.115311, 5.385534, 9.222167], [6.114932, 3.872468, 9.223985], [3.081773, -0.188087, 9.226355], [7.638876, 5.876748, 9.223965], [4.599336, 1.856034, 9.216882], [5.863831, 5.597315, 7.402817], [7.852784, 4.106281, 7.435522], [4.865806, 0.045632, 7.484167], [6.889144, -1.449041, 7.415159], [3.842057, 7.159571, 7.43685], [7.681027, 5.882012, 5.654636], [4.548398, 1.76362, 5.731534], [4.0451, 5.449959, 5.638056], [6.070858, 3.773986, 5.49273], [3.137392, -0.216226, 5.708535], [5.946534, 5.832584, 13.848084]]}, "relaxed_by_dft_angstrom": {"symbols": ["Cu", "Cu", "Cu", "Cu", "Cu", "Cu", "Cu", "Cu", "Cu", "Cu", "Cu", "Cu", "Cu", "Cu", "Cu", "Cu", "Cu", "Cu", "Cu", "Cu", "Cu", "Cu", "Cu", "Cu", "Cu", "Cu", "Cu", "Cu", "Cu", "Cu", "Cu", "Cu", "Cu", "Cu", "Cu", "Cu", "Cu", "Cu", "Cu", "Cu", "Cu", "Cu", "Cu", "Cu", "Cu", "Cu", "Cu", "Cu", "Cu", "Cu", "Cu", "Cu", "Cu", "Cu", "Cu", "Cu", "Cu", "Cu", "Cu", "Cu", "Cu", "Cu", "Cu", "Cu", "Cu", "Cu", "Cu", "Cu", "Cu", "Cu", "Cu", "Cu", "Cu", "Cu", "Cu", "Cu", "Cu", "Cu", "Cu", "Cu", "Cu", "Cu", "Cu", "Cu", "Cu", "Cu", "Cu", "Cu", "Cu", "Cu", "Cu", "Cu", "Cu", "Cu", "Cu", "Cu", "Cu", "Cu", "Cu", "Cu", "B"], "cell": [[7.587539, -2.52918, 0.0], [2.52918, 7.587539, 0.0], [0.0, 0.0, 18.470154]], "positions": [[7.161141, 2.163963, 14.868077], [2.237933, 2.20495, 14.890136], [2.165667, 4.84946, 14.756049], [9.799841, 4.833606, 14.981382], [7.31172, -0.329093, 14.945034], [8.529477, 3.476642, 16.67773], [3.425344, 3.499814, 16.709973], [5.991262, 0.940116, 16.692212], [0.969593, 0.977844, 16.725163], [8.536567, 0.990906, 16.650718], [9.785523, 4.771176, 0.005658], [7.273152, -0.274747, 0.008196], [7.279893, 2.224365, 0.011208], [2.209127, 2.251023, 0.016186], [2.194744, 4.773019, 0.012843], [0.966501, 0.986784, 1.746385], [8.55152, 1.010871, 1.833667], [8.536794, 3.503725, 1.810533], [3.453665, 3.537255, 1.788595], [5.992079, 0.971794, 1.789572], [2.248033, 2.219204, 3.571415], [2.222801, 4.871227, 3.729064], [4.741932, 2.334889, 3.494083], [7.324703, -0.292468, 3.519301], [7.183384, 2.223012, 3.587089], [8.206509, 2.355274, 12.751133], [2.627054, 3.372312, 12.806031], [9.628566, 4.319782, 12.714785], [6.590212, 0.451177, 12.828091], [0.982535, 1.300064, 12.940119], [2.348645, 5.115001, 10.971004], [4.366246, 3.644467, 11.020805], [6.388618, 2.132182, 11.003956], [8.394388, 0.564367, 11.045449], [7.87327, 4.124509, 11.001467], [6.648973, 0.331605, 9.214805], [1.051661, 1.343771, 9.21317], [8.143047, 2.334939, 9.217817], [2.576365, 3.352738, 9.209828], [9.65457, 4.378316, 9.220356], [8.394371, 0.539423, 7.392347], [2.800257, 1.57703, 7.437418], [2.340808, 5.109704, 7.479628], [4.362719, 3.615145, 7.414979], [6.370264, 2.106349, 7.436441], [2.626582, 3.35485, 5.654598], [9.607786, 4.29741, 5.73206], [6.572578, 0.390592, 5.638925], [1.015182, 1.24837, 5.49695], [8.19492, 2.318184, 5.706713], [2.114478, -0.35156, 14.861196], [7.334701, 4.679963, 14.903461], [4.737651, -0.239989, 14.753261], [4.721294, 2.245018, 14.994938], [4.704081, 4.650778, 14.985077], [3.465994, 0.943712, 16.675363], [5.983588, -1.544537, 16.694701], [3.450204, 6.016081, 16.696702], [6.018029, 3.478632, 16.737952], [6.00959, 6.028831, 16.641287], [4.724001, 2.231133, 0.007145], [4.738113, 4.782392, -0.002996], [2.223987, -0.301248, 0.001114], [7.271667, 4.780755, -0.000391], [4.726335, -0.292904, 0.000402], [6.023526, 3.519747, 1.738411], [6.02085, 6.066028, 1.825319], [3.480765, 0.969285, 1.811035], [5.980553, -1.520008, 1.786959], [3.465338, 6.0335, 1.786005], [7.303301, 4.753268, 3.568831], [4.748894, -0.190373, 3.73098], [9.79664, 4.863972, 3.493954], [4.794784, 4.76494, 3.515568], [2.126624, -0.311353, 3.58888], [3.132475, -0.064038, 12.711091], [7.74864, 5.92178, 12.792707], [4.589702, 1.850241, 12.70123], [4.062196, 5.491593, 12.834971], [6.093792, 3.828433, 12.942907], [4.886922, 0.085309, 10.958215], [6.897273, -1.419968, 11.018438], [3.839371, 7.183584, 10.999465], [5.87923, 5.637752, 11.054881], [2.800064, 1.623975, 10.986195], [4.119616, 5.385638, 9.2249], [6.116489, 3.877555, 9.225611], [3.080732, -0.189749, 9.229009], [7.637738, 5.878967, 9.226404], [4.600198, 1.859726, 9.218868], [5.865921, 5.601239, 7.400695], [7.856125, 4.106707, 7.439055], [4.86665, 0.049119, 7.487603], [6.886878, -1.446024, 7.415481], [3.841027, 7.160569, 7.440009], [7.679537, 5.881977, 5.657182], [4.55229, 1.765962, 5.731931], [4.047789, 5.45214, 5.637133], [6.073017, 3.781994, 5.495033], [3.136541, -0.20979, 5.710445], [5.945796, 5.83283, 13.848084]]}}, {"cell": "Σ5(100) twist boundary with one B", "site": "interstitial, with like sites only 2.32 Å apart, 8 neighbours at 2.01–2.35 Å and the next at 2.82", "energy_from_the_grain_eV": -1.287, "k_mesh": [4, 4, 2], "energy_eV": -663272.7166898545, "stress_GPa": [[1.0185, -0.0554, 0.1028], [-0.0554, 0.8067, 0.2929], [0.1028, 0.2929, -0.2227]], "total_site_moment_bohr_magnetons": 0.0, "start_made_by": "relaxation in the learned potential PET-OMat", "start_angstrom": {"symbols": ["Cu", "Cu", "Cu", "Cu", "Cu", "Cu", "Cu", "Cu", "Cu", "Cu", "Cu", "Cu", "Cu", "Cu", "Cu", "Cu", "Cu", "Cu", "Cu", "Cu", "Cu", "Cu", "Cu", "Cu", "Cu", "Cu", "Cu", "Cu", "Cu", "Cu", "Cu", "Cu", "Cu", "Cu", "Cu", "Cu", "Cu", "Cu", "Cu", "Cu", "Cu", "Cu", "Cu", "Cu", "Cu", "Cu", "Cu", "Cu", "Cu", "Cu", "Cu", "Cu", "Cu", "Cu", "Cu", "Cu", "Cu", "Cu", "Cu", "Cu", "Cu", "Cu", "Cu", "Cu", "Cu", "Cu", "Cu", "Cu", "Cu", "Cu", "Cu", "Cu", "Cu", "Cu", "Cu", "Cu", "Cu", "Cu", "Cu", "Cu", "Cu", "Cu", "Cu", "Cu", "Cu", "Cu", "Cu", "Cu", "Cu", "Cu", "Cu", "Cu", "Cu", "Cu", "Cu", "Cu", "Cu", "Cu", "Cu", "Cu", "B"], "cell": [[7.587539, -2.52918, 0.0], [2.52918, 7.587539, 0.0], [0.0, 0.0, 18.470154]], "positions": [[7.265152, 2.325146, 14.947728], [2.204615, 2.285215, 14.932639], [2.276804, 4.89244, 14.721545], [9.848159, 4.926088, 14.965894], [7.346052, -0.169547, 14.906035], [8.591246, 3.575085, 16.673369], [3.502431, 3.593756, 16.653965], [6.03894, 1.068182, 16.702284], [0.990353, 1.058688, 16.728813], [8.591618, 1.08018, 16.668537], [9.834559, 4.844268, 0.013694], [7.312513, -0.187474, 0.008504], [7.323723, 2.323177, 0.004858], [2.261624, 2.339, 1e-05], [2.25141, 4.852294, 0.002086], [1.006193, 1.069497, 1.737259], [8.596209, 1.091687, 1.817031], [8.590745, 3.576512, 1.811329], [3.492281, 3.613533, 1.800032], [6.030253, 1.052414, 1.789549], [2.277638, 2.277375, 3.558318], [2.264545, 4.917891, 3.753732], [4.777312, 2.41331, 3.514253], [7.375056, -0.203565, 3.509843], [7.228908, 2.30234, 3.564034], [8.254306, 2.146826, 12.788253], [2.776355, 3.225161, 12.786737], [9.656709, 4.138522, 12.749164], [6.067762, 1.021451, 13.170007], [0.976453, 1.214263, 12.967744], [2.296459, 5.027604, 10.947194], [4.360517, 3.613554, 10.901357], [6.417914, 2.043152, 10.974611], [8.37969, 0.438834, 11.060812], [7.841018, 4.096981, 11.113256], [6.634187, 0.228245, 9.250904], [1.066087, 1.241606, 9.222691], [8.13196, 2.258157, 9.220325], [2.560818, 3.269024, 9.186958], [9.634298, 4.294011, 9.224893], [8.387053, 0.451743, 7.403121], [2.808675, 1.502046, 7.429961], [2.321993, 5.041521, 7.473895], [4.376331, 3.537862, 7.422688], [6.375823, 2.024392, 7.43375], [2.633778, 3.304156, 5.670627], [9.603994, 4.222945, 5.702172], [6.575233, 0.30909, 5.653915], [1.026937, 1.206411, 5.471489], [8.192018, 2.22524, 5.703356], [2.155621, -0.286718, 14.861591], [7.364793, 4.756363, 14.86059], [4.794981, -0.223028, 14.990263], [4.729089, 2.349546, 14.843821], [4.833259, 4.805518, 14.933884], [3.500688, 1.054705, 16.674082], [6.044683, -1.475047, 16.714976], [3.499967, 6.093829, 16.676819], [6.041993, 3.578849, 16.711127], [6.039701, 6.10188, 16.685553], [4.766089, 2.325736, 0.003325], [4.772708, 4.858086, 0.003761], [2.258421, -0.21652, 0.002969], [7.314598, 4.85601, 0.005511], [4.77204, -0.199752, -0.009977], [6.057847, 3.596229, 1.740343], [6.065226, 6.148886, 1.81261], [3.531065, 1.048862, 1.806991], [6.019198, -1.441754, 1.789049], [3.505371, 6.105568, 1.798121], [7.335862, 4.805663, 3.552672], [4.791559, -0.139609, 3.744633], [9.836418, 4.946453, 3.505366], [4.849269, 4.85528, 3.519744], [2.172403, -0.225399, 3.565044], [3.651545, -1.49462, 13.221234], [8.553003, 6.19033, 13.186005], [3.469001, 0.888555, 13.233921], [4.004224, 5.309346, 12.749684], [5.961522, 3.580615, 12.936683], [4.853068, -0.046928, 11.205308], [6.923842, -1.555347, 10.994171], [3.889673, 7.10333, 11.053654], [5.846707, 5.549202, 10.952058], [2.829264, 1.525212, 10.978479], [4.088273, 5.349157, 9.18105], [6.149377, 3.804341, 9.192808], [3.102022, -0.257285, 9.228929], [7.647209, 5.824136, 9.258914], [4.620266, 1.747767, 9.225461], [5.874876, 5.536991, 7.406292], [7.860023, 4.042795, 7.419029], [4.874029, -0.024089, 7.483125], [6.891737, -1.527633, 7.420299], [3.835987, 7.10552, 7.415948], [7.68928, 5.837768, 5.658635], [4.5555, 1.698412, 5.71713], [4.049341, 5.37144, 5.665046], [6.090509, 3.734276, 5.477161], [3.139961, -0.29264, 5.702775], [4.637876, 2.002788, 12.053786]]}, "relaxed_by_dft_angstrom": {"symbols": ["Cu", "Cu", "Cu", "Cu", "Cu", "Cu", "Cu", "Cu", "Cu", "Cu", "Cu", "Cu", "Cu", "Cu", "Cu", "Cu", "Cu", "Cu", "Cu", "Cu", "Cu", "Cu", "Cu", "Cu", "Cu", "Cu", "Cu", "Cu", "Cu", "Cu", "Cu", "Cu", "Cu", "Cu", "Cu", "Cu", "Cu", "Cu", "Cu", "Cu", "Cu", "Cu", "Cu", "Cu", "Cu", "Cu", "Cu", "Cu", "Cu", "Cu", "Cu", "Cu", "Cu", "Cu", "Cu", "Cu", "Cu", "Cu", "Cu", "Cu", "Cu", "Cu", "Cu", "Cu", "Cu", "Cu", "Cu", "Cu", "Cu", "Cu", "Cu", "Cu", "Cu", "Cu", "Cu", "Cu", "Cu", "Cu", "Cu", "Cu", "Cu", "Cu", "Cu", "Cu", "Cu", "Cu", "Cu", "Cu", "Cu", "Cu", "Cu", "Cu", "Cu", "Cu", "Cu", "Cu", "Cu", "Cu", "Cu", "Cu", "B"], "cell": [[7.587539, -2.52918, 0.0], [2.52918, 7.587539, 0.0], [0.0, 0.0, 18.470154]], "positions": [[7.265439, 2.329726, 14.943693], [2.205216, 2.288069, 14.930898], [2.275522, 4.888565, 14.72216], [9.850661, 4.926695, 14.96129], [7.343828, -0.17131, 14.913783], [8.592801, 3.574331, 16.674852], [3.503351, 3.597083, 16.65693], [6.040296, 1.072175, 16.701545], [0.989285, 1.059387, 16.733632], [8.592128, 1.081479, 16.670154], [9.833383, 4.842823, 0.015658], [7.31187, -0.185629, 0.006719], [7.325107, 2.322652, 0.006242], [2.260694, 2.341409, 0.00248], [2.251324, 4.85173, 0.007015], [1.004351, 1.069077, 1.734841], [8.594229, 1.088948, 1.818089], [8.589222, 3.575191, 1.813485], [3.49422, 3.615277, 1.800386], [6.028987, 1.052127, 1.787428], [2.277251, 2.281946, 3.556811], [2.26343, 4.914016, 3.753389], [4.776901, 2.413915, 3.513822], [7.370646, -0.20681, 3.508277], [7.227197, 2.299562, 3.5662], [8.256551, 2.146508, 12.78346], [2.765496, 3.22125, 12.774189], [9.655713, 4.138618, 12.743683], [6.066489, 1.024273, 13.180842], [0.97612, 1.213165, 12.968754], [2.295976, 5.027112, 10.936461], [4.36295, 3.620298, 10.893765], [6.427565, 2.040077, 10.976335], [8.385254, 0.439198, 11.0545], [7.842081, 4.093038, 11.104069], [6.635875, 0.225518, 9.250612], [1.065219, 1.239657, 9.215471], [8.130189, 2.259067, 9.215478], [2.560985, 3.263065, 9.18661], [9.633701, 4.299119, 9.224059], [8.387349, 0.454329, 7.403627], [2.815152, 1.495375, 7.4309], [2.322823, 5.04253, 7.476705], [4.373983, 3.53409, 7.429388], [6.372766, 2.022646, 7.433495], [2.63167, 3.300874, 5.675816], [9.610045, 4.221026, 5.701714], [6.577844, 0.309021, 5.652138], [1.030796, 1.21129, 5.471978], [8.191166, 2.22697, 5.704092], [2.162762, -0.277711, 14.881657], [7.360824, 4.763363, 14.873436], [4.796133, -0.219927, 14.99601], [4.730908, 2.353622, 14.848204], [4.832439, 4.810915, 14.932539], [3.498747, 1.059399, 16.674569], [6.047438, -1.476525, 16.715416], [3.498283, 6.09449, 16.682115], [6.041291, 3.578505, 16.713187], [6.040569, 6.100226, 16.686608], [4.763194, 2.32599, 0.003347], [4.772607, 4.860498, 0.005844], [2.259266, -0.216959, 0.002557], [7.315664, 4.853684, 0.004223], [4.771928, -0.19914, -0.014477], [6.056662, 3.594807, 1.737976], [6.065584, 6.148255, 1.810191], [3.52866, 1.04969, 1.805649], [6.018608, -1.442886, 1.785619], [3.504519, 6.107057, 1.799741], [7.333033, 4.80526, 3.549591], [4.789802, -0.13938, 3.742938], [9.833746, 4.945638, 3.506704], [4.849248, 4.857942, 3.519862], [2.172172, -0.22184, 3.564206], [3.646134, -1.492602, 13.229577], [8.547915, 6.189304, 13.190384], [3.466426, 0.88754, 13.243172], [4.000256, 5.30454, 12.746184], [5.967504, 3.585654, 12.933189], [4.853343, -0.05031, 11.204791], [6.924132, -1.553565, 10.998912], [3.884872, 7.100041, 11.04492], [5.849256, 5.548416, 10.961098], [2.820551, 1.522773, 10.977784], [4.092905, 5.351171, 9.176971], [6.151432, 3.805531, 9.191023], [3.10467, -0.260874, 9.230226], [7.647237, 5.822752, 9.256533], [4.622115, 1.745261, 9.235143], [5.878031, 5.538692, 7.403947], [7.863173, 4.0432, 7.417447], [4.87719, -0.022776, 7.480833], [6.891353, -1.526694, 7.413993], [3.836695, 7.104337, 7.413126], [7.691047, 5.835617, 5.654823], [4.556495, 1.698554, 5.713979], [4.051854, 5.363647, 5.667647], [6.091723, 3.736876, 5.481049], [3.139523, -0.295725, 5.699946], [4.634649, 1.996483, 12.043344]]}}, {"cell": "Σ5(100) twist boundary with one B", "site": "in place of one Cu, with the grains slid, 9 neighbours at 2.14–2.27 Å and the next at 3.10", "energy_from_the_grain_eV": -1.093, "k_mesh": [4, 4, 2], "energy_eV": -656641.28839941, "stress_GPa": [[2.8486, -0.0158, 0.7082], [-0.0158, 2.9098, -0.2227], [0.7082, -0.2227, 0.9755]], "total_site_moment_bohr_magnetons": 0.0, "start_made_by": "relaxation in the learned potential PET-OMat", "start_angstrom": {"symbols": ["Cu", "Cu", "Cu", "Cu", "Cu", "Cu", "Cu", "Cu", "Cu", "Cu", "Cu", "Cu", "Cu", "Cu", "Cu", "Cu", "Cu", "Cu", "Cu", "Cu", "Cu", "B", "Cu", "Cu", "Cu", "Cu", "Cu", "Cu", "Cu", "Cu", "Cu", "Cu", "Cu", "Cu", "Cu", "Cu", "Cu", "Cu", "Cu", "Cu", "Cu", "Cu", "Cu", "Cu", "Cu", "Cu", "Cu", "Cu", "Cu", "Cu", "Cu", "Cu", "Cu", "Cu", "Cu", "Cu", "Cu", "Cu", "Cu", "Cu", "Cu", "Cu", "Cu", "Cu", "Cu", "Cu", "Cu", "Cu", "Cu", "Cu", "Cu", "Cu", "Cu", "Cu", "Cu", "Cu", "Cu", "Cu", "Cu", "Cu", "Cu", "Cu", "Cu", "Cu", "Cu", "Cu", "Cu", "Cu", "Cu", "Cu", "Cu", "Cu", "Cu", "Cu", "Cu", "Cu", "Cu", "Cu", "Cu", "Cu"], "cell": [[7.587539, -2.52918, 0.0], [2.52918, 7.587539, 0.0], [0.0, 0.0, 18.470154]], "positions": [[8.053735, 2.641908, 14.968223], [2.991912, 2.627579, 14.919193], [2.896259, 5.117354, 15.01079], [10.585449, 5.039086, 14.884663], [7.928419, 0.079336, 14.764765], [9.285571, 3.88696, 16.746697], [4.266319, 3.851726, 16.682146], [6.769756, 1.310357, 16.710199], [1.677144, 1.34126, 16.667287], [9.26684, 1.293485, 16.707975], [10.568656, 5.142723, 0.027851], [8.03268, 0.046806, 0.046309], [8.031969, 2.579604, 0.022402], [2.978145, 2.585093, 0.016997], [2.995539, 5.111146, -0.02636], [1.667094, 1.359234, 1.890105], [9.364217, 1.299279, 1.796346], [9.329142, 3.816015, 1.782227], [4.31728, 3.885244, 1.798775], [6.846485, 1.294496, 1.851972], [3.129624, 2.940002, 3.692975], [3.097583, 5.067228, 3.092222], [5.699898, 2.474383, 3.65718], [7.91696, 0.024, 3.740284], [8.653676, 2.5113, 3.759061], [7.323167, 1.953213, 12.835586], [1.835469, 3.060099, 12.837293], [8.992276, 3.967451, 12.973286], [5.950482, -0.065123, 12.729642], [0.333172, 1.03575, 12.769761], [1.570108, 4.794432, 11.053305], [3.600571, 3.233128, 11.03961], [5.608859, 1.754239, 11.026619], [7.673884, 0.244058, 10.984138], [7.168387, 3.771761, 11.067304], [5.861652, -0.017777, 9.248209], [0.325433, 0.980351, 9.240501], [7.385251, 2.025988, 9.235333], [1.841713, 3.018605, 9.230106], [8.898701, 4.014446, 9.233182], [7.652101, 0.245185, 7.500676], [2.096597, 1.236823, 7.41227], [1.558297, 4.800273, 7.403094], [3.558661, 3.2866, 7.390023], [5.580305, 1.769585, 7.452515], [1.756004, 3.012304, 5.67813], [8.850929, 4.069944, 5.674025], [5.948052, -0.052918, 5.767293], [0.299334, 0.998122, 5.688214], [7.270027, 1.999836, 5.640487], [2.99159, 0.119265, 14.968647], [8.04457, 5.156207, 14.918549], [5.41628, 0.053647, 14.988467], [5.535077, 2.503878, 14.885842], [5.407148, 5.14409, 14.766821], [4.238521, 1.339747, 16.753469], [6.770806, -1.192651, 16.693845], [4.256852, 6.390224, 16.705871], [6.746739, 3.867515, 16.66871], [6.752609, 6.366594, 16.722059], [5.536334, 2.588295, 0.043357], [5.529068, 5.111985, 0.018026], [2.966287, 0.077753, 0.052234], [8.031509, 5.112759, 0.055956], [5.504627, 0.047082, 0.072187], [6.809933, 3.814685, 1.885764], [6.718746, 6.343251, 1.84411], [4.239766, 1.390167, 1.824949], [6.779149, -1.256338, 1.879839], [4.238948, 6.396251, 1.794931], [8.020539, 5.077003, 3.605148], [5.393552, 0.021481, 3.520811], [10.573665, 4.586507, 3.778901], [5.253807, 5.186067, 3.731618], [2.948016, 0.233344, 3.577925], [2.26533, -0.576064, 12.83767], [6.897875, 5.595874, 12.832824], [3.93988, 1.434831, 12.975242], [3.41497, 4.992119, 12.748769], [5.393237, 3.568316, 12.777825], [4.098191, -0.262415, 11.04685], [6.132902, -1.827814, 11.025461], [3.081565, 6.803426, 11.030439], [5.134515, 5.299699, 10.995665], [2.114773, 1.241055, 11.067843], [3.326302, 5.029864, 9.239613], [5.353208, 3.523151, 9.233916], [2.327074, -0.517616, 9.235062], [6.87802, 5.540684, 9.239568], [3.83554, 1.501648, 9.229676], [5.067211, 5.302459, 7.45416], [7.104676, 3.790763, 7.428559], [4.086011, -0.26415, 7.440891], [6.113406, -1.800726, 7.482324], [3.06337, 6.779807, 7.437426], [6.844735, 5.635255, 5.63392], [3.930501, 1.447928, 5.525685], [3.223044, 5.020373, 5.318845], [5.304711, 3.615922, 5.691631], [2.24669, -0.585442, 5.679029]]}, "relaxed_by_dft_angstrom": {"symbols": ["Cu", "Cu", "Cu", "Cu", "Cu", "Cu", "Cu", "Cu", "Cu", "Cu", "Cu", "Cu", "Cu", "Cu", "Cu", "Cu", "Cu", "Cu", "Cu", "Cu", "Cu", "B", "Cu", "Cu", "Cu", "Cu", "Cu", "Cu", "Cu", "Cu", "Cu", "Cu", "Cu", "Cu", "Cu", "Cu", "Cu", "Cu", "Cu", "Cu", "Cu", "Cu", "Cu", "Cu", "Cu", "Cu", "Cu", "Cu", "Cu", "Cu", "Cu", "Cu", "Cu", "Cu", "Cu", "Cu", "Cu", "Cu", "Cu", "Cu", "Cu", "Cu", "Cu", "Cu", "Cu", "Cu", "Cu", "Cu", "Cu", "Cu", "Cu", "Cu", "Cu", "Cu", "Cu", "Cu", "Cu", "Cu", "Cu", "Cu", "Cu", "Cu", "Cu", "Cu", "Cu", "Cu", "Cu", "Cu", "Cu", "Cu", "Cu", "Cu", "Cu", "Cu", "Cu", "Cu", "Cu", "Cu", "Cu", "Cu"], "cell": [[7.587539, -2.52918, 0.0], [2.52918, 7.587539, 0.0], [0.0, 0.0, 18.470154]], "positions": [[8.053, 2.641564, 14.967484], [2.991118, 2.625903, 14.925118], [2.897593, 5.117809, 15.008115], [10.586968, 5.041969, 14.886635], [7.933547, 0.078684, 14.765593], [9.289129, 3.886796, 16.748269], [4.265324, 3.849523, 16.683528], [6.769361, 1.3104, 16.709094], [1.68039, 1.341201, 16.666463], [9.266083, 1.298339, 16.710101], [10.571147, 5.143756, 0.029349], [8.033943, 0.045553, 0.04297], [8.033363, 2.581543, 0.025618], [2.97755, 2.586909, 0.017452], [2.997406, 5.110404, -0.023472], [1.669791, 1.362093, 1.895938], [9.362456, 1.29688, 1.79536], [9.328244, 3.81755, 1.782534], [4.323512, 3.881772, 1.79412], [6.849199, 1.29527, 1.850047], [3.126566, 2.942238, 3.692519], [3.09002, 5.070126, 3.07264], [5.698248, 2.464577, 3.660831], [7.913279, 0.028867, 3.745266], [8.647097, 2.516717, 3.762681], [7.325135, 1.952171, 12.834156], [1.838528, 3.057354, 12.837013], [8.990193, 3.966654, 12.971949], [5.948676, -0.061822, 12.727114], [0.325164, 1.032953, 12.76829], [1.568785, 4.791841, 11.051843], [3.60135, 3.232983, 11.037154], [5.609595, 1.754997, 11.024111], [7.674524, 0.241777, 10.980872], [7.167474, 3.773424, 11.067017], [5.85953, -0.018342, 9.249154], [0.325339, 0.978139, 9.238951], [7.385405, 2.027014, 9.236033], [1.842863, 3.017676, 9.229044], [8.897189, 4.013109, 9.230318], [7.64868, 0.244172, 7.505569], [2.094429, 1.236721, 7.413631], [1.557233, 4.798405, 7.403791], [3.560944, 3.286893, 7.391574], [5.580152, 1.768325, 7.456605], [1.753728, 3.011421, 5.681754], [8.848386, 4.072247, 5.677046], [5.946783, -0.050881, 5.762973], [0.297744, 0.997277, 5.692635], [7.273117, 2.001059, 5.647034], [2.99327, 0.117684, 14.967092], [8.045855, 5.155577, 14.919461], [5.417868, 0.054044, 14.986489], [5.533974, 2.504859, 14.883494], [5.413976, 5.141483, 14.771979], [4.240291, 1.337634, 16.754], [6.772215, -1.192796, 16.691685], [4.258255, 6.38823, 16.707815], [6.749775, 3.866488, 16.666586], [6.754585, 6.36728, 16.722412], [5.540435, 2.588318, 0.039762], [5.531155, 5.10907, 0.018483], [2.966893, 0.079116, 0.049595], [8.031651, 5.112396, 0.054357], [5.5076, 0.044273, 0.07378], [6.811245, 3.814335, 1.895837], [6.717329, 6.340419, 1.841857], [4.240585, 1.391731, 1.820055], [6.783044, -1.257876, 1.878686], [4.241941, 6.401462, 1.790026], [8.025714, 5.084473, 3.606521], [5.394513, 0.018703, 3.516116], [10.579267, 4.585627, 3.784592], [5.247996, 5.18333, 3.731389], [2.955648, 0.230002, 3.574261], [2.261991, -0.575912, 12.838396], [6.898183, 5.595893, 12.83116], [3.935224, 1.439101, 12.972554], [3.414774, 4.992599, 12.747068], [5.392179, 3.568877, 12.775423], [4.095312, -0.261361, 11.046414], [6.130482, -1.827156, 11.020766], [3.079399, 6.802942, 11.026914], [5.133975, 5.300805, 10.992617], [2.111187, 1.241268, 11.069115], [3.325681, 5.028538, 9.241072], [5.354418, 3.523759, 9.23448], [2.325392, -0.516266, 9.233932], [6.875849, 5.54253, 9.237874], [3.83446, 1.501407, 9.230008], [5.065732, 5.303656, 7.452979], [7.102723, 3.791977, 7.429651], [4.086484, -0.264449, 7.441244], [6.113088, -1.798337, 7.484032], [3.062271, 6.778375, 7.435761], [6.842313, 5.628484, 5.63609], [3.921531, 1.451707, 5.528229], [3.224122, 5.022429, 5.337509], [5.304701, 3.612167, 5.690865], [2.249827, -0.581172, 5.677449]]}}], "run_times": ["r²SCAN equation of state in the DFT code (1 atoms): 16 s on 16 vCPUs (Intel Xeon).", "vibrations with the learned potential PET-OMat (108 atoms): 66 s on 16 vCPUs (Intel Xeon).", "search for sites, and vibrations, with the learned potential PET-OMat, 4 runs (88 to 108 atoms): 129 to 383 s each on 16 vCPUs (AMD EPYC, Intel Xeon).", "r²SCAN relaxation, 15 runs (88 to 109 atoms): 35 to 761 s each on 16 vCPUs (AMD EPYC, Intel Xeon).", "search for the boundary's structure with the learned potential PET-OMat, 3 runs (88 to 100 atoms): 44 to 54 s each on 16 vCPUs (Intel Xeon)."]}